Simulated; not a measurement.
{"material": "Ru in Ti at 400 K", "family": "solutes at the grain boundaries of liners, plugs and other chip metals", "design": {"metal": "Ti", "solute": "Ru", "kelvin": 400}, "subject": "A solute's segregation to high-angle grain boundaries of a metal", "method": "The DFT code: r²SCAN with PAW at 420 eV and Gaussian smearing of 0.2 eV, extrapolated to none, with spin where the host is Co, and a starting spin on solutes that may keep one. One solute lies in a crystal of 96 to 128 atoms, or at one of three high-angle boundaries in a periodic bicrystal of 80 to 112. The learned potential PET-OMat (or PET-MAD, for Ti, and for O and F in Co, Mo and W) picks up to four sites at each, and DFT relaxes them. The boundaries' widths, the harmonic vibrations and the thermal expansion come from such a potential. White and Coghlan's isotherm combines the sites. Each energy is corrected, from DFT's stress, for the strain that the cell would release if the grain could swell or the boundary widen. The boundary's stiffness is the potential's.", "check_against_measurements": {"summary": "No usable free energy of one solute was found measured in any of these metals, so the checks are on others. On fourteen pairs in Cu, Ni, Al, Pt and Nb, the change between two solutes was 0.28 eV off, against 0.46 for predicting no change, and on ten in Fe it was 0.55 against 0.35, mostly since P and S were 1.1 and 0.7 eV too strong, with nearly every large change in the right direction. The measured values were about 0.6 of ours, so the error grows with the strength. Four pairs in hcp metals were checked, which is too few for a verdict. Ca and Y in Mg (−0.37 and −0.25 eV) were near the −0.32 and −0.27 that we derived from single boundaries' profiles (Mouhib 2024, whose own value from the peak is about −0.16, and Robson 2016). Co and Cr in Zr were too strong by 1.2 and 0.5 eV, against tracer diffusion's −0.07 and 0 (Corvalán Moya 2007), and the cause is unchecked. In an as-grown Ru film, which needn't be at equilibrium, one impurity that segregates in our calculation wasn't enriched at the boundaries (Wang and co-workers). Nothing checks the deepest site or the added volume, and the clean boundaries' energies, which the reports print, failed a check against hot metals, by threefold in W and Mo.", "properties": {"free energy of segregation to the boundaries": {"bar": "unchecked", "least_change_taken_as_resolved": "0.7 eV"}}, "failed": {"a clean boundary's energy": "an error in a change of 0.60 in the logarithm, against a bar of 0.30 and 0.50 for predicting no change"}}, "limits": "Three ordered boundaries stand for a polycrystal's. The sites fill independently, so solutes neither attract nor repel one another, beyond their own images 5 to 10 Å away. Whether the solute would dissolve or precipitate isn't tested. A site is set aside if the boundary rebuilds around it and stays so without the solute. In the small cell one grain can slide about 1 Å towards a solute. Such sites are kept, and their number is rough. A solute with no preference comes out near −0.05 eV, since the sites that are counted can make several monolayers. The boundaries in Ti, hcp Co and Au include twins or other boundaries of low energy, since some that are more general rebuild in the potential. r²SCAN in the DFT code gives hcp Co a fault of −75 mJ/m², against a measured 27 (Korner 1983), and magnetises Pd, which is held nonmagnetic here. The causes are unchecked. A solute with spin starts from one state in each cell, and no lower one is sought. In test cells of non-magnetic metals, of which only Cu's had a grain boundary, other starts lowered none by more than 0.13 eV, except Co in Au (0.7 eV). At the twist boundaries of Ti and hcp Co, the k-mesh lacks some of the cell's symmetry along its long axis, which the DFT code may warn of. The effect wasn't measured.", "values": [{"property": "volume that one dissolved atom adds", "value": -4.835, "unit": "Å³"}, {"property": "free energy of segregation to the boundaries", "value": -0.755, "unit": "eV"}, {"property": "segregation energy at the deepest site that was calculated", "value": -0.86, "unit": "eV"}], "free_energy_of_segregation_eV_by_kelvin": {"400": -0.755, "500": -0.739, "600": -0.726, "700": -0.716, "800": -0.708, "900": -0.701}, "report": "Ti is hcp here, with a = 2.935 Å, c = 4.637 Å and a bulk modulus of 118 GPa.\nIn the grain, Ru (in place of one Ti, 6 neighbours at 2.53–2.71 Å and the next at 3.04) changes the volume by -4.83 Å³, or -28% of one Ti atom's. The learned potential PET-MAD relaxed that cell, and r²SCAN relaxed it further.\nThe energy to move one Ru from the grain to each site, without vibrations, so that a negative one attracts it. The learned potential PET-MAD picked and first relaxed these sites, and r²SCAN in the DFT code relaxed them further wherever its forces asked for that. A site's number names a place in that clean boundary, and is the same for every solute in this metal. Its count can take in other sites that are nearly alike.\n  Σ13(31-40) tilt, clean 0.84 J/m² at 0 K:\n    -0.86 eV, counted as 2.0 sites/nm² (in place of one Ti, 0.4 Å from site 1, 6 neighbours at 2.32–2.85 Å and the next at 3.08)\n    -0.84 eV, counted as 2.0 sites/nm² (in place of one Ti, 0.4 Å from site 4, 5 neighbours at 2.32–2.75 Å and the next at 2.95)\n    -0.80 eV, counted as 4.1 sites/nm² (in place of one Ti, 0.3 Å from site 2, 4 neighbours at 2.28–2.69 Å and the next at 2.88)\n    -0.50 eV, counted as 2.0 sites/nm² (interstitial, 12 neighbours at 2.45–3.31 Å and the next at 3.72)\n  (10-11) twin, clean 0.12 J/m² at 0 K:\n    -0.83 eV, counted as 6.4 sites/nm² (in place of one Ti, 0.6 Å from site 2, with like sites only 2.94 Å apart, 8 neighbours at 2.57–2.70 Å and the next at 3.29), with an unstable mode in the potential\n    -0.42 eV, counted as 6.4 sites/nm² (in place of one Ti, 0.4 Å from site 5, with like sites only 2.82 Å apart, 8 neighbours at 2.54–2.88 Å and the next at 3.13)\n    -0.39 eV, counted as 6.4 sites/nm² (in place of one Ti, 0.5 Å from site 6, with like sites only 2.94 Å apart, 8 neighbours at 2.50–2.89 Å and the next at 3.17)\n  Σ7(0001) twist, clean 0.39 J/m² at 0 K:\n    -0.32 eV, counted as 7.7 sites/nm² (in place of one Ti, 0.3 Å from site 3, with like sites only 2.95 Å apart, 12 neighbours at 2.47–3.30 Å and the next at 3.75)\n    -0.32 eV, counted as 11.5 sites/nm² (in place of one Ti, 0.2 Å from site 2, with like sites only 2.93 Å apart, 12 neighbours at 2.44–3.22 Å and the next at 3.79)\n    -0.32 eV, counted as 3.8 sites/nm² (in place of one Ti, 0.3 Å from site 3, with like sites only 2.95 Å apart, 12 neighbours at 2.48–3.37 Å and the next at 3.58)\nTo the three boundaries together, at 400 K and a quarter of a monolayer, the free energy of segregation is -0.76 eV. It would be -0.76 without the vibrations and thermal expansion, which are the learned potential's, on the structures that it relaxed.", "cells": [{"cell": "clean grain", "k_mesh": [5, 5, 4], "energy_eV": -240419.26746947475, "stress_GPa": [[-0.0823, -0.0, 0.0], [-0.0, -0.0823, 0.0], [0.0, 0.0, -0.0944]], "total_site_moment_bohr_magnetons": 0.0, "start_made_by": "the ideal lattice", "start_angstrom": {"symbols": ["Ti", "Ti", "Ti", "Ti", "Ti", "Ti", "Ti", "Ti", "Ti", "Ti", "Ti", "Ti", "Ti", "Ti", "Ti", "Ti", "Ti", "Ti", "Ti", "Ti", "Ti", "Ti", "Ti", "Ti", "Ti", "Ti", "Ti", "Ti", "Ti", "Ti", "Ti", "Ti", "Ti", "Ti", "Ti", "Ti", "Ti", "Ti", "Ti", "Ti", "Ti", "Ti", "Ti", "Ti", "Ti", "Ti", "Ti", "Ti", "Ti", "Ti", "Ti", "Ti", "Ti", "Ti", "Ti", "Ti", "Ti", "Ti", "Ti", "Ti", "Ti", "Ti", "Ti", "Ti", "Ti", "Ti", "Ti", "Ti", "Ti", "Ti", "Ti", "Ti", "Ti", "Ti", "Ti", "Ti", "Ti", "Ti", "Ti", "Ti", "Ti", "Ti", "Ti", "Ti", "Ti", "Ti", "Ti", "Ti", "Ti", "Ti", "Ti", "Ti", "Ti", "Ti", "Ti", "Ti"], "cell": [[11.7404, 0.0, 0.0], [-5.8702, 10.167485, 0.0], [0.0, 0.0, 13.9107]], "positions": [[0.0, 0.0, 0.0], [0.0, 1.694581, 2.31845], [0.0, 0.0, 4.6369], [0.0, 1.694581, 6.95535], [0.0, 0.0, 9.2738], [0.0, 1.694581, 11.59225], [-1.46755, 2.541871, 0.0], [-1.46755, 4.236452, 2.31845], [-1.46755, 2.541871, 4.6369], [-1.46755, 4.236452, 6.95535], [-1.46755, 2.541871, 9.2738], [-1.46755, 4.236452, 11.59225], [-2.9351, 5.083742, 0.0], [-2.9351, 6.778323, 2.31845], [-2.9351, 5.083742, 4.6369], [-2.9351, 6.778323, 6.95535], [-2.9351, 5.083742, 9.2738], [-2.9351, 6.778323, 11.59225], [-4.40265, 7.625613, 0.0], [-4.40265, 9.320194, 2.31845], [-4.40265, 7.625613, 4.6369], [-4.40265, 9.320194, 6.95535], [-4.40265, 7.625613, 9.2738], [-4.40265, 9.320194, 11.59225], [2.9351, 0.0, 0.0], [2.9351, 1.694581, 2.31845], [2.9351, 0.0, 4.6369], [2.9351, 1.694581, 6.95535], [2.9351, 0.0, 9.2738], [2.9351, 1.694581, 11.59225], [1.46755, 2.541871, 0.0], [1.46755, 4.236452, 2.31845], [1.46755, 2.541871, 4.6369], [1.46755, 4.236452, 6.95535], [1.46755, 2.541871, 9.2738], [1.46755, 4.236452, 11.59225], [0.0, 5.083742, 0.0], [0.0, 6.778323, 2.31845], [0.0, 5.083742, 4.6369], [0.0, 6.778323, 6.95535], [0.0, 5.083742, 9.2738], [0.0, 6.778323, 11.59225], [-1.46755, 7.625613, 0.0], [-1.46755, 9.320194, 2.31845], [-1.46755, 7.625613, 4.6369], [-1.46755, 9.320194, 6.95535], [-1.46755, 7.625613, 9.2738], [-1.46755, 9.320194, 11.59225], [5.8702, 0.0, 0.0], [5.8702, 1.694581, 2.31845], [5.8702, 0.0, 4.6369], [5.8702, 1.694581, 6.95535], [5.8702, 0.0, 9.2738], [5.8702, 1.694581, 11.59225], [4.40265, 2.541871, 0.0], [4.40265, 4.236452, 2.31845], [4.40265, 2.541871, 4.6369], [4.40265, 4.236452, 6.95535], [4.40265, 2.541871, 9.2738], [4.40265, 4.236452, 11.59225], [2.9351, 5.083742, 0.0], [2.9351, 6.778323, 2.31845], [2.9351, 5.083742, 4.6369], [2.9351, 6.778323, 6.95535], [2.9351, 5.083742, 9.2738], [2.9351, 6.778323, 11.59225], [1.46755, 7.625613, 0.0], [1.46755, 9.320194, 2.31845], [1.46755, 7.625613, 4.6369], [1.46755, 9.320194, 6.95535], [1.46755, 7.625613, 9.2738], [1.46755, 9.320194, 11.59225], [8.8053, 0.0, 0.0], [8.8053, 1.694581, 2.31845], [8.8053, 0.0, 4.6369], [8.8053, 1.694581, 6.95535], [8.8053, 0.0, 9.2738], [8.8053, 1.694581, 11.59225], [7.33775, 2.541871, 0.0], [7.33775, 4.236452, 2.31845], [7.33775, 2.541871, 4.6369], [7.33775, 4.236452, 6.95535], [7.33775, 2.541871, 9.2738], [7.33775, 4.236452, 11.59225], [5.8702, 5.083742, 0.0], [5.8702, 6.778323, 2.31845], [5.8702, 5.083742, 4.6369], [5.8702, 6.778323, 6.95535], [5.8702, 5.083742, 9.2738], [5.8702, 6.778323, 11.59225], [4.40265, 7.625613, 0.0], [4.40265, 9.320194, 2.31845], [4.40265, 7.625613, 4.6369], [4.40265, 9.320194, 6.95535], [4.40265, 7.625613, 9.2738], [4.40265, 9.320194, 11.59225]]}, "relaxed_by_dft_angstrom": {"symbols": ["Ti", "Ti", "Ti", "Ti", "Ti", "Ti", "Ti", "Ti", "Ti", "Ti", "Ti", "Ti", "Ti", "Ti", "Ti", "Ti", "Ti", "Ti", "Ti", "Ti", "Ti", "Ti", "Ti", "Ti", "Ti", "Ti", "Ti", "Ti", "Ti", "Ti", "Ti", "Ti", "Ti", "Ti", "Ti", "Ti", "Ti", "Ti", "Ti", "Ti", "Ti", "Ti", "Ti", "Ti", "Ti", "Ti", "Ti", "Ti", "Ti", "Ti", "Ti", "Ti", "Ti", "Ti", "Ti", "Ti", "Ti", "Ti", "Ti", "Ti", "Ti", "Ti", "Ti", "Ti", "Ti", "Ti", "Ti", "Ti", "Ti", "Ti", "Ti", "Ti", "Ti", "Ti", "Ti", "Ti", "Ti", "Ti", "Ti", "Ti", "Ti", "Ti", "Ti", "Ti", "Ti", "Ti", "Ti", "Ti", "Ti", "Ti", "Ti", "Ti", "Ti", "Ti", "Ti", "Ti"], "cell": [[11.7404, 0.0, 0.0], [-5.8702, 10.167485, 0.0], [0.0, 0.0, 13.9107]], "positions": [[-0.0, -0.0, -0.0], [0.0, 1.694581, 2.31845], [-0.0, -0.0, 4.6369], [0.0, 1.694581, 6.95535], [-0.0, -0.0, 9.2738], [0.0, 1.694581, 11.59225], [-1.46755, 2.541871, -0.0], [-1.46755, 4.236452, 2.31845], [-1.46755, 2.541871, 4.6369], [-1.46755, 4.236452, 6.95535], [-1.46755, 2.541871, 9.2738], [-1.46755, 4.236452, 11.59225], [-2.9351, 5.083742, -0.0], [-2.9351, 6.778323, 2.31845], [-2.9351, 5.083742, 4.6369], [-2.9351, 6.778323, 6.95535], [-2.9351, 5.083742, 9.2738], [-2.9351, 6.778323, 11.59225], [-4.40265, 7.625613, -0.0], [-4.40265, 9.320194, 2.31845], [-4.40265, 7.625613, 4.6369], [-4.40265, 9.320194, 6.95535], [-4.40265, 7.625613, 9.2738], [-4.40265, 9.320194, 11.59225], [2.9351, -0.0, -0.0], [2.9351, 1.694581, 2.31845], [2.9351, -0.0, 4.6369], [2.9351, 1.694581, 6.95535], [2.9351, -0.0, 9.2738], [2.9351, 1.694581, 11.59225], [1.46755, 2.541871, -0.0], [1.46755, 4.236452, 2.31845], [1.46755, 2.541871, 4.6369], [1.46755, 4.236452, 6.95535], [1.46755, 2.541871, 9.2738], [1.46755, 4.236452, 11.59225], [-0.0, 5.083742, -0.0], [-0.0, 6.778323, 2.31845], [-0.0, 5.083742, 4.6369], [-0.0, 6.778323, 6.95535], [-0.0, 5.083742, 9.2738], [-0.0, 6.778323, 11.59225], [-1.46755, 7.625613, -0.0], [-1.46755, 9.320194, 2.31845], [-1.46755, 7.625613, 4.6369], [-1.46755, 9.320194, 6.95535], [-1.46755, 7.625613, 9.2738], [-1.46755, 9.320194, 11.59225], [5.8702, -0.0, -0.0], [5.8702, 1.694581, 2.31845], [5.8702, -0.0, 4.6369], [5.8702, 1.694581, 6.95535], [5.8702, -0.0, 9.2738], [5.8702, 1.694581, 11.59225], [4.40265, 2.541871, -0.0], [4.40265, 4.236452, 2.31845], [4.40265, 2.541871, 4.6369], [4.40265, 4.236452, 6.95535], [4.40265, 2.541871, 9.2738], [4.40265, 4.236452, 11.59225], [2.9351, 5.083742, -0.0], [2.9351, 6.778323, 2.31845], [2.9351, 5.083742, 4.6369], [2.9351, 6.778323, 6.95535], [2.9351, 5.083742, 9.2738], [2.9351, 6.778323, 11.59225], [1.46755, 7.625613, -0.0], [1.46755, 9.320194, 2.31845], [1.46755, 7.625613, 4.6369], [1.46755, 9.320194, 6.95535], [1.46755, 7.625613, 9.2738], [1.46755, 9.320194, 11.59225], [8.8053, -0.0, -0.0], [8.8053, 1.694581, 2.31845], [8.8053, -0.0, 4.6369], [8.8053, 1.694581, 6.95535], [8.8053, -0.0, 9.2738], [8.8053, 1.694581, 11.59225], [7.33775, 2.541871, -0.0], [7.33775, 4.236452, 2.31845], [7.33775, 2.541871, 4.6369], [7.33775, 4.236452, 6.95535], [7.33775, 2.541871, 9.2738], [7.33775, 4.236452, 11.59225], [5.8702, 5.083742, -0.0], [5.8702, 6.778323, 2.31845], [5.8702, 5.083742, 4.6369], [5.8702, 6.778323, 6.95535], [5.8702, 5.083742, 9.2738], [5.8702, 6.778323, 11.59225], [4.40265, 7.625613, -0.0], [4.40265, 9.320194, 2.31845], [4.40265, 7.625613, 4.6369], [4.40265, 9.320194, 6.95535], [4.40265, 7.625613, 9.2738], [4.40265, 9.320194, 11.59225]]}}, {"cell": "grain with one Ru", "site": "in place of one Ti, 6 neighbours at 2.53–2.71 Å and the next at 3.04", "energy_from_the_grain_eV": 0.0, "k_mesh": [5, 5, 4], "energy_eV": -243806.0779197069, "stress_GPa": [[0.4615, 0.4461, -0.0], [0.4461, -0.0536, -0.0], [-0.0, -0.0, 0.3594]], "total_site_moment_bohr_magnetons": 0.0, "start_made_by": "relaxation in the learned potential PET-MAD", "start_angstrom": {"symbols": ["Ru", "Ti", "Ti", "Ti", "Ti", "Ti", "Ti", "Ti", "Ti", "Ti", "Ti", "Ti", "Ti", "Ti", "Ti", "Ti", "Ti", "Ti", "Ti", "Ti", "Ti", "Ti", "Ti", "Ti", "Ti", "Ti", "Ti", "Ti", "Ti", "Ti", "Ti", "Ti", "Ti", "Ti", "Ti", "Ti", "Ti", "Ti", "Ti", "Ti", "Ti", "Ti", "Ti", "Ti", "Ti", "Ti", "Ti", "Ti", "Ti", "Ti", "Ti", "Ti", "Ti", "Ti", "Ti", "Ti", "Ti", "Ti", "Ti", "Ti", "Ti", "Ti", "Ti", "Ti", "Ti", "Ti", "Ti", "Ti", "Ti", "Ti", "Ti", "Ti", "Ti", "Ti", "Ti", "Ti", "Ti", "Ti", "Ti", "Ti", "Ti", "Ti", "Ti", "Ti", "Ti", "Ti", "Ti", "Ti", "Ti", "Ti", "Ti", "Ti", "Ti", "Ti", "Ti", "Ti"], "cell": [[11.7404, 0.0, 0.0], [-5.8702, 10.167485, 0.0], [0.0, 0.0, 13.9107]], "positions": [[0.341555, 0.200548, 0.004883], [-0.112207, 1.613131, 2.215506], [0.004064, 0.005698, 4.609847], [-0.037666, 1.68675, 6.960233], [0.004064, 0.005698, 9.310619], [-0.112207, 1.613131, 11.70496], [-1.524934, 2.673976, 0.004883], [-1.433597, 4.270305, 2.337686], [-1.475208, 2.553859, 4.631409], [-1.470794, 4.249541, 6.960233], [-1.475208, 2.553859, 9.289057], [-1.433597, 4.270305, 11.58278], [-2.90729, 5.10315, 0.004883], [-2.891709, 6.795828, 2.337686], [-2.965871, 5.069328, 4.633487], [-2.928289, 6.773996, 6.960233], [-2.965871, 5.069328, 9.286979], [-2.891709, 6.795828, 11.58278], [-4.319838, 7.514892, 0.004883], [-4.532193, 9.268772, 2.215506], [-4.399, 7.618014, 4.631409], [-4.431167, 9.296518, 6.960233], [-4.399, 7.618014, 9.289057], [-4.532193, 9.268772, 11.70496], [2.984925, -0.00994, 0.004883], [2.849543, 1.648536, 2.305575], [2.902415, -0.043644, 4.619075], [2.872634, 1.661868, 6.960233], [2.902415, -0.043644, 9.301391], [2.849543, 1.648536, 11.614891], [1.480951, 2.595018, 0.004883], [1.450697, 4.22899, 2.32075], [1.410509, 2.540415, 4.619075], [1.455693, 4.211569, 6.960233], [1.410509, 2.540415, 9.301391], [1.450697, 4.22899, 11.599716], [0.046612, 5.14713, 0.004883], [0.072031, 6.823262, 2.306998], [-0.001921, 5.115282, 4.645556], [0.023802, 6.795417, 6.960233], [-0.001921, 5.115282, 9.27491], [0.072031, 6.823262, 11.613468], [-1.392251, 7.639314, 0.004883], [-1.485341, 9.314357, 2.32075], [-1.444099, 7.613207, 4.645556], [-1.49793, 9.327395, 6.960233], [-1.444099, 7.613207, 9.27491], [-1.485341, 9.314357, 11.599716], [5.926327, 0.006629, 0.004883], [5.803528, 1.695512, 2.329547], [5.860748, -0.013712, 4.631866], [5.839559, 1.690765, 6.960233], [5.860748, -0.013712, 9.2886], [5.803528, 1.695512, 11.590919], [4.371928, 2.527485, 0.004883], [4.367218, 4.183273, 2.329547], [4.33009, 2.50333, 4.645688], [4.381123, 4.21685, 6.960233], [4.33009, 2.50333, 9.274778], [4.367218, 4.183273, 11.590919], [2.966002, 5.134063, 0.004883], [3.005731, 6.784142, 2.293158], [2.915596, 5.08744, 4.631866], [2.927476, 6.763953, 6.960233], [2.915596, 5.08744, 9.2886], [3.005731, 6.784142, 11.627308], [1.619025, 7.716419, 0.004883], [1.505002, 9.383481, 2.293158], [1.509265, 7.653049, 4.619981], [1.44839, 9.325804, 6.960233], [1.509265, 7.653049, 9.300485], [1.505002, 9.383481, 11.627308], [9.143682, 0.129857, 0.004883], [8.761387, 1.744298, 2.334773], [8.794236, 0.022969, 4.651397], [8.780261, 1.714, 6.960233], [8.794236, 0.022969, 9.269069], [8.761387, 1.744298, 11.585693], [7.317921, 2.486026, 0.004883], [7.338588, 4.240287, 2.289602], [7.288664, 2.545043, 4.643239], [7.32865, 4.234549, 6.960233], [7.288664, 2.545043, 9.277227], [7.338588, 4.240287, 11.630864], [5.80902, 5.09952, 0.004883], [5.888397, 6.720462, 2.334773], [5.845502, 5.044673, 4.643239], [5.871595, 6.751957, 6.960233], [5.845502, 5.044673, 9.277227], [5.888397, 6.720462, 11.585693], [4.681399, 7.85876, 0.004883], [4.387964, 9.315067, 2.397475], [4.414108, 7.609574, 4.651397], [4.381164, 9.311141, 6.960233], [4.414108, 7.609574, 9.269069], [4.387964, 9.315067, 11.522991]]}, "relaxed_by_dft_angstrom": {"symbols": ["Ru", "Ti", "Ti", "Ti", "Ti", "Ti", "Ti", "Ti", "Ti", "Ti", "Ti", "Ti", "Ti", "Ti", "Ti", "Ti", "Ti", "Ti", "Ti", "Ti", "Ti", "Ti", "Ti", "Ti", "Ti", "Ti", "Ti", "Ti", "Ti", "Ti", "Ti", "Ti", "Ti", "Ti", "Ti", "Ti", "Ti", "Ti", "Ti", "Ti", "Ti", "Ti", "Ti", "Ti", "Ti", "Ti", "Ti", "Ti", "Ti", "Ti", "Ti", "Ti", "Ti", "Ti", "Ti", "Ti", "Ti", "Ti", "Ti", "Ti", "Ti", "Ti", "Ti", "Ti", "Ti", "Ti", "Ti", "Ti", "Ti", "Ti", "Ti", "Ti", "Ti", "Ti", "Ti", "Ti", "Ti", "Ti", "Ti", "Ti", "Ti", "Ti", "Ti", "Ti", "Ti", "Ti", "Ti", "Ti", "Ti", "Ti", "Ti", "Ti", "Ti", "Ti", "Ti", "Ti"], "cell": [[11.7404, 0.0, 0.0], [-5.8702, 10.167485, 0.0], [0.0, 0.0, 13.9107]], "positions": [[0.463726, 0.271084, 0.004883], [-0.054284, 1.664551, 2.272517], [0.001208, 0.004049, 4.595746], [-0.009542, 1.696104, 6.960233], [0.001208, 0.004049, 9.32472], [-0.054284, 1.664551, 11.647949], [-1.525387, 2.570637, 0.004883], [-1.467152, 4.249915, 2.330573], [-1.46775, 2.546535, 4.641908], [-1.476614, 4.246142, 6.960233], [-1.46775, 2.546535, 9.278558], [-1.467152, 4.249915, 11.589893], [-2.933347, 5.088106, 0.004883], [-2.926144, 6.776963, 2.330573], [-2.961928, 5.071604, 4.634152], [-2.934142, 6.770655, 6.960233], [-2.961928, 5.071604, 9.286314], [-2.926144, 6.776963, 11.589893], [-4.409559, 7.56617, 0.004883], [-4.458701, 9.293226, 2.272517], [-4.401613, 7.628136, 4.641908], [-4.409004, 9.316197, 6.960233], [-4.401613, 7.628136, 9.278558], [-4.458701, 9.293226, 11.647949], [2.985096, 0.010226, 0.004883], [2.892596, 1.673392, 2.303772], [2.921819, -0.017585, 4.621676], [2.900414, 1.677906, 6.960233], [2.921819, -0.017585, 9.29879], [2.892596, 1.673392, 11.616694], [1.498501, 2.585083, 0.004883], [1.452889, 4.251057, 2.323649], [1.442778, 2.544189, 4.621676], [1.463599, 4.225613, 6.960233], [1.442778, 2.544189, 9.29879], [1.452889, 4.251057, 11.596817], [-0.002788, 5.088864, 0.004883], [0.017504, 6.79178, 2.305635], [-0.009083, 5.10137, 4.645586], [0.016196, 6.791025, 6.960233], [-0.009083, 5.10137, 9.27488], [0.017504, 6.79178, 11.614831], [-1.467411, 7.625665, 0.004883], [-1.465134, 9.305222, 2.323649], [-1.459728, 7.613961, 4.645586], [-1.481815, 9.32722, 6.960233], [-1.459728, 7.613961, 9.27488], [-1.465134, 9.305222, 11.596817], [5.900058, -0.003639, 0.004883], [5.829927, 1.691469, 2.326792], [5.877616, -0.006548, 4.633891], [5.852241, 1.689598, 6.960233], [5.877616, -0.006548, 9.286575], [5.829927, 1.691469, 11.593674], [4.39883, 2.543017, 0.004883], [4.376916, 4.208158, 2.326792], [4.3646, 2.523254, 4.642264], [4.386453, 4.228418, 6.960233], [4.3646, 2.523254, 9.278202], [4.376916, 4.208158, 11.593674], [2.943975, 5.116447, 0.004883], [2.967079, 6.799773, 2.300015], [2.930235, 5.098465, 4.633891], [2.930444, 6.783008, 6.960233], [2.930235, 5.098465, 9.286575], [2.967079, 6.799773, 11.620451], [1.520581, 7.659583, 0.004883], [1.499213, 9.342191, 2.300015], [1.472842, 7.632021, 4.623347], [1.466377, 9.318847, 6.960233], [1.472842, 7.632021, 9.297119], [1.499213, 9.342191, 11.620451], [8.939969, 0.075462, 0.004883], [8.765491, 1.723094, 2.353836], [8.814598, -0.001519, 4.641195], [8.790769, 1.699995, 6.960233], [8.814598, -0.001519, 9.279271], [8.765491, 1.723094, 11.56663], [7.325868, 2.514083, 0.004883], [7.320157, 4.229646, 2.303998], [7.309407, 2.545233, 4.645996], [7.328246, 4.234316, 6.960233], [7.309407, 2.545233, 9.27447], [7.320157, 4.229646, 11.616468], [5.837291, 5.092374, 0.004883], [5.872086, 6.734619, 2.353836], [5.856038, 5.062543, 4.645996], [5.864721, 6.768059, 6.960233], [5.856038, 5.062543, 9.27447], [5.872086, 6.734619, 11.56663], [4.532434, 7.709536, 0.004883], [4.439374, 9.344749, 2.315263], [4.403081, 7.639452, 4.641195], [4.409754, 9.327647, 6.960233], [4.403081, 7.639452, 9.279271], [4.439374, 9.344749, 11.605203]]}}, {"cell": "clean Σ13(31-40) tilt boundary", "k_mesh": [4, 3, 2], "energy_eV": -280478.9120762817, "stress_GPa": [[-3.136, -0.0759, -0.1435], [-0.0759, -0.3206, -0.0244], [-0.1435, -0.0244, -0.8672]], "total_site_moment_bohr_magnetons": 0.0, "start_made_by": "relaxation in the learned potential PET-MAD", "start_angstrom": {"symbols": ["Ti", "Ti", "Ti", "Ti", "Ti", "Ti", "Ti", "Ti", "Ti", "Ti", "Ti", "Ti", "Ti", "Ti", "Ti", "Ti", "Ti", "Ti", "Ti", "Ti", "Ti", "Ti", "Ti", "Ti", "Ti", "Ti", "Ti", "Ti", "Ti", "Ti", "Ti", "Ti", "Ti", "Ti", "Ti", "Ti", "Ti", "Ti", "Ti", "Ti", "Ti", "Ti", "Ti", "Ti", "Ti", "Ti", "Ti", "Ti", "Ti", "Ti", "Ti", "Ti", "Ti", "Ti", "Ti", "Ti", "Ti", "Ti", "Ti", "Ti", "Ti", "Ti", "Ti", "Ti", "Ti", "Ti", "Ti", "Ti", "Ti", "Ti", "Ti", "Ti", "Ti", "Ti", "Ti", "Ti", "Ti", "Ti", "Ti", "Ti", "Ti", "Ti", "Ti", "Ti", "Ti", "Ti", "Ti", "Ti", "Ti", "Ti", "Ti", "Ti", "Ti", "Ti", "Ti", "Ti", "Ti", "Ti", "Ti", "Ti", "Ti", "Ti", "Ti", "Ti", "Ti", "Ti", "Ti", "Ti", "Ti", "Ti", "Ti", "Ti"], "cell": [[9.2738, 0.0, 0.0], [0.0, 10.582654, 0.0], [2.086605, -4.938572, 19.524311]], "positions": [[8.28454, 0.054344, 15.128377], [10.50137, 6.194177, 14.885966], [7.538523, 2.852863, 15.818952], [10.363365, -1.494287, 15.483573], [8.005874, 5.680644, 16.382661], [10.213457, 1.228113, 16.4364], [7.984972, -2.030272, 17.153544], [10.044853, 4.093215, 16.814181], [7.900077, 0.761094, 18.014877], [10.309619, -3.689929, 17.655989], [7.80404, 3.67524, 18.53224], [10.24223, -0.876169, 18.376243], [7.956606, -4.107916, 19.294708], [10.191912, 2.090138, 19.084585], [1.199149, 3.616692, 0.462917], [3.434455, 9.814746, 0.252795], [1.148831, 6.582999, 1.17126], [3.587021, 2.03159, 1.015263], [1.081442, 9.396759, 1.891513], [3.490984, 4.945736, 1.532626], [1.346208, 1.613615, 2.733321], [3.40609, 7.737102, 2.393959], [1.177604, 4.478717, 3.111103], [3.385187, 0.026186, 3.164842], [1.027696, 7.201117, 4.06393], [3.852539, 2.853967, 3.72855], [0.889691, -0.487348, 4.661536], [3.106521, 5.652486, 4.419126], [9.22433, 2.667513, 14.161333], [3.19349, -2.632634, 14.402546], [8.777668, 5.357126, 13.477312], [1.925109, 0.89383, 13.749151], [9.54044, -2.452385, 12.815077], [2.073404, 3.833525, 13.125368], [9.078475, 0.382243, 12.218897], [2.203842, 6.518549, 12.106542], [9.113709, 3.333952, 11.418415], [2.378839, -1.214925, 11.834881], [9.151986, 6.068601, 10.530876], [2.144233, 1.670867, 11.042547], [9.231581, -1.655996, 10.125378], [2.240914, 4.457767, 10.149531], [9.150147, 1.249063, 9.397972], [2.15948, 7.362826, 9.422124], [9.246828, 4.035963, 8.504955], [2.239075, -0.361771, 9.016626], [9.012222, 6.921755, 7.712621], [2.277352, 2.372878, 8.129088], [9.187219, -0.811719, 7.44096], [2.312587, 5.324586, 7.328606], [9.317657, 1.873305, 6.422135], [1.850622, 8.159215, 6.732426], [9.465952, 4.813, 5.798351], [2.613393, 0.349703, 6.07019], [8.197571, 8.339464, 5.144956], [2.166732, 3.039317, 5.38617], [3.64764, 0.054344, 15.128377], [5.86447, 6.194177, 14.885966], [2.901623, 2.852863, 15.818952], [5.726465, -1.494287, 15.483573], [3.368974, 5.680644, 16.382661], [5.576557, 1.228113, 16.4364], [3.348072, -2.030272, 17.153544], [5.407953, 4.093215, 16.814181], [3.263177, 0.761094, 18.014877], [5.672719, -3.689929, 17.655989], [3.16714, 3.67524, 18.53224], [5.60533, -0.876169, 18.376243], [3.319706, -4.107916, 19.294708], [5.555012, 2.090138, 19.084585], [5.836049, 3.616692, 0.462917], [8.071355, 9.814746, 0.252795], [5.785731, 6.582999, 1.17126], [8.223921, 2.03159, 1.015263], [5.718342, 9.396759, 1.891513], [8.127884, 4.945736, 1.532626], [5.983108, 1.613615, 2.733321], [8.04299, 7.737102, 2.393959], [5.814504, 4.478717, 3.111103], [8.022087, 0.026186, 3.164842], [5.664596, 7.201117, 4.06393], [8.489439, 2.853967, 3.72855], [5.526591, -0.487348, 4.661536], [7.743421, 5.652486, 4.419126], [4.58743, 2.667513, 14.161333], [7.83039, -2.632634, 14.402546], [4.140768, 5.357126, 13.477312], [6.562009, 0.89383, 13.749151], [4.90354, -2.452385, 12.815077], [6.710304, 3.833525, 13.125368], [4.441575, 0.382243, 12.218897], [6.840742, 6.518549, 12.106542], [4.476809, 3.333952, 11.418415], [7.015739, -1.214925, 11.834881], [4.515086, 6.068601, 10.530876], [6.781133, 1.670867, 11.042547], [4.594681, -1.655996, 10.125378], [6.877814, 4.457767, 10.149531], [4.513247, 1.249063, 9.397972], [6.79638, 7.362826, 9.422124], [4.609928, 4.035963, 8.504955], [6.875975, -0.361771, 9.016626], [4.375322, 6.921755, 7.712621], [6.914252, 2.372878, 8.129088], [4.550319, -0.811719, 7.44096], [6.949487, 5.324586, 7.328606], [4.680757, 1.873305, 6.422135], [6.487522, 8.159215, 6.732426], [4.829052, 4.813, 5.798351], [7.250293, 0.349703, 6.07019], [3.560671, 8.339464, 5.144956], [6.803632, 3.039317, 5.38617]]}, "relaxed_by_dft_angstrom": {"symbols": ["Ti", "Ti", "Ti", "Ti", "Ti", "Ti", "Ti", "Ti", "Ti", "Ti", "Ti", "Ti", "Ti", "Ti", "Ti", "Ti", "Ti", "Ti", "Ti", "Ti", "Ti", "Ti", "Ti", "Ti", "Ti", "Ti", "Ti", "Ti", "Ti", "Ti", "Ti", "Ti", "Ti", "Ti", "Ti", "Ti", "Ti", "Ti", "Ti", "Ti", "Ti", "Ti", "Ti", "Ti", "Ti", "Ti", "Ti", "Ti", "Ti", "Ti", "Ti", "Ti", "Ti", "Ti", "Ti", "Ti", "Ti", "Ti", "Ti", "Ti", "Ti", "Ti", "Ti", "Ti", "Ti", "Ti", "Ti", "Ti", "Ti", "Ti", "Ti", "Ti", "Ti", "Ti", "Ti", "Ti", "Ti", "Ti", "Ti", "Ti", "Ti", "Ti", "Ti", "Ti", "Ti", "Ti", "Ti", "Ti", "Ti", "Ti", "Ti", "Ti", "Ti", "Ti", "Ti", "Ti", "Ti", "Ti", "Ti", "Ti", "Ti", "Ti", "Ti", "Ti", "Ti", "Ti", "Ti", "Ti", "Ti", "Ti", "Ti", "Ti"], "cell": [[9.2738, 0.0, 0.0], [0.0, 10.582654, 0.0], [2.086605, -4.938572, 19.524311]], "positions": [[8.266245, -0.003844, 15.125327], [10.488684, 6.119645, 14.911225], [7.601742, 2.863128, 15.837667], [10.343627, -1.551484, 15.533203], [7.991599, 5.681297, 16.443662], [10.244124, 1.194685, 16.413109], [7.950306, -2.040427, 17.19225], [10.093816, 4.073308, 16.882448], [7.910004, 0.767075, 17.980974], [10.285554, -3.683872, 17.661337], [7.833141, 3.657098, 18.557568], [10.222191, -0.878294, 18.394464], [7.947344, -4.088056, 19.29952], [10.214422, 2.043683, 19.083473], [1.176639, 3.663147, 0.464029], [3.443718, 9.794886, 0.247982], [1.16887, 6.585124, 1.153038], [3.55792, 2.049732, 0.989935], [1.105507, 9.390702, 1.886165], [3.481057, 4.939755, 1.566528], [1.297245, 1.633522, 2.665054], [3.440755, 7.747257, 2.355253], [1.146937, 4.512145, 3.134393], [3.399462, 0.025533, 3.103841], [1.047434, 7.258314, 4.0143], [3.789319, 2.843702, 3.709835], [0.902377, -0.412815, 4.636277], [3.124816, 5.710673, 4.422176], [9.23041, 2.62554, 14.116963], [3.206888, -2.692462, 14.452464], [8.82481, 5.311663, 13.444288], [1.936064, 0.812288, 13.72427], [9.512648, -2.419723, 12.813399], [2.11737, 3.764682, 13.100728], [9.10428, 0.410212, 12.159538], [2.169004, 6.491472, 12.125931], [9.143169, 3.333716, 11.389454], [2.366476, -1.235673, 11.780823], [9.128286, 6.096689, 10.534258], [2.159727, 1.670412, 11.020416], [9.245279, -1.649528, 10.119512], [2.241889, 4.450624, 10.15898], [9.149172, 1.256206, 9.388523], [2.145783, 7.356358, 9.427991], [9.231334, 4.036418, 8.527087], [2.262776, -0.389859, 9.013244], [9.024585, 6.942502, 7.76668], [2.247892, 2.373114, 8.158049], [9.222057, -0.784643, 7.421572], [2.286781, 5.296618, 7.387965], [9.273691, 1.942148, 6.446775], [1.878413, 8.126553, 6.734103], [9.454997, 4.894541, 5.823233], [2.566251, 0.395167, 6.103214], [8.184173, 8.399292, 5.095038], [2.160651, 3.08129, 5.43054], [3.629345, -0.003844, 15.125327], [5.851784, 6.119645, 14.911225], [2.964842, 2.863128, 15.837667], [5.706727, -1.551484, 15.533203], [3.354699, 5.681297, 16.443662], [5.607224, 1.194685, 16.413109], [3.313406, -2.040427, 17.19225], [5.456916, 4.073308, 16.882448], [3.273104, 0.767075, 17.980974], [5.648654, -3.683872, 17.661337], [3.196241, 3.657098, 18.557568], [5.585291, -0.878294, 18.394464], [3.310444, -4.088056, 19.29952], [5.577522, 2.043683, 19.083473], [5.813539, 3.663147, 0.464029], [8.080618, 9.794886, 0.247982], [5.80577, 6.585124, 1.153038], [8.19482, 2.049732, 0.989935], [5.742407, 9.390702, 1.886165], [8.117957, 4.939755, 1.566528], [5.934145, 1.633522, 2.665054], [8.077655, 7.747257, 2.355253], [5.783837, 4.512145, 3.134393], [8.036362, 0.025533, 3.103841], [5.684334, 7.258314, 4.0143], [8.426219, 2.843702, 3.709835], [5.539277, -0.412815, 4.636277], [7.761716, 5.710673, 4.422176], [4.59351, 2.62554, 14.116963], [7.843788, -2.692462, 14.452464], [4.18791, 5.311663, 13.444288], [6.572964, 0.812288, 13.72427], [4.875748, -2.419723, 12.813399], [6.75427, 3.764682, 13.100728], [4.46738, 0.410212, 12.159538], [6.805904, 6.491472, 12.125931], [4.506269, 3.333716, 11.389454], [7.003376, -1.235673, 11.780823], [4.491386, 6.096689, 10.534258], [6.796627, 1.670412, 11.020416], [4.608379, -1.649528, 10.119512], [6.878789, 4.450624, 10.15898], [4.512272, 1.256206, 9.388523], [6.782683, 7.356358, 9.427991], [4.594434, 4.036418, 8.527087], [6.899676, -0.389859, 9.013244], [4.387685, 6.942502, 7.76668], [6.884792, 2.373114, 8.158049], [4.585157, -0.784643, 7.421572], [6.923681, 5.296618, 7.387965], [4.636791, 1.942148, 6.446775], [6.515313, 8.126553, 6.734103], [4.818097, 4.894541, 5.823233], [7.203151, 0.395167, 6.103214], [3.547273, 8.399292, 5.095038], [6.797551, 3.08129, 5.43054]]}}, {"cell": "Σ13(31-40) tilt boundary with one Ru", "site": "in place of one Ti, 0.4 Å from site 1, 6 neighbours at 2.32–2.85 Å and the next at 3.08", "energy_from_the_grain_eV": -0.86, "k_mesh": [4, 3, 2], "energy_eV": -283866.58307319175, "stress_GPa": [[-2.9615, -0.0899, -0.2726], [-0.0899, -0.0481, -0.067], [-0.2726, -0.067, -0.5373]], "total_site_moment_bohr_magnetons": 0.0, "start_made_by": "relaxation in the learned potential PET-MAD", "start_angstrom": {"symbols": ["Ti", "Ti", "Ti", "Ti", "Ti", "Ti", "Ti", "Ti", "Ti", "Ti", "Ti", "Ti", "Ti", "Ti", "Ti", "Ti", "Ti", "Ti", "Ti", "Ti", "Ti", "Ti", "Ti", "Ti", "Ti", "Ti", "Ti", "Ti", "Ti", "Ti", "Ti", "Ti", "Ti", "Ti", "Ti", "Ti", "Ti", "Ti", "Ti", "Ti", "Ti", "Ti", "Ti", "Ti", "Ti", "Ti", "Ti", "Ti", "Ti", "Ti", "Ti", "Ti", "Ti", "Ti", "Ti", "Ti", "Ti", "Ti", "Ti", "Ti", "Ti", "Ti", "Ti", "Ti", "Ti", "Ti", "Ti", "Ti", "Ti", "Ti", "Ti", "Ti", "Ti", "Ti", "Ti", "Ti", "Ti", "Ti", "Ti", "Ti", "Ti", "Ti", "Ti", "Ti", "Ti", "Ti", "Ti", "Ti", "Ru", "Ti", "Ti", "Ti", "Ti", "Ti", "Ti", "Ti", "Ti", "Ti", "Ti", "Ti", "Ti", "Ti", "Ti", "Ti", "Ti", "Ti", "Ti", "Ti", "Ti", "Ti", "Ti", "Ti"], "cell": [[9.2738, 0.0, 0.0], [0.0, 10.582654, 0.0], [2.086605, -4.938572, 19.524311]], "positions": [[8.29967, 0.015769, 15.157817], [10.511111, 6.137036, 14.893173], [7.616189, 2.867754, 15.845801], [10.390973, -1.542967, 15.511885], [8.018602, 5.686663, 16.44727], [10.255837, 1.20286, 16.418318], [7.986138, -2.043563, 17.198049], [10.114718, 4.086164, 16.879497], [7.918053, 0.769344, 17.993327], [10.31196, -3.682864, 17.65457], [7.845552, 3.657475, 18.56745], [10.239845, -0.880261, 18.389624], [7.963665, -4.090465, 19.307328], [10.224973, 2.041682, 19.083442], [1.18158, 3.661336, 0.451778], [3.452544, 9.78959, 0.262106], [1.171508, 6.58253, 1.151103], [3.562734, 2.041451, 1.00381], [1.109078, 9.393641, 1.887706], [3.483745, 4.93487, 1.565485], [1.295502, 1.629919, 2.667483], [3.439317, 7.742395, 2.361663], [1.145302, 4.507446, 3.132844], [3.397464, 0.0215, 3.119772], [1.043709, 7.254953, 4.017055], [3.793368, 2.838047, 3.720136], [0.895894, -0.414658, 4.645122], [3.126603, 5.706228, 4.420377], [9.244604, 2.648483, 14.121447], [3.301083, -2.701612, 14.349725], [8.80995, 5.341039, 13.45339], [1.945408, 0.845901, 13.718838], [9.523654, -2.398733, 12.812767], [2.131952, 3.792377, 13.107478], [9.09626, 0.42438, 12.184266], [2.157901, 6.517872, 12.09937], [9.142721, 3.351606, 11.392462], [2.3256, -1.178698, 11.759691], [9.070683, 6.113796, 10.586803], [2.14021, 1.70163, 11.018003], [9.235737, -1.628384, 10.128028], [2.217838, 4.491139, 10.155882], [9.138961, 1.243203, 9.402124], [2.100686, 7.358803, 9.416888], [9.206141, 4.049247, 8.553834], [2.261333, -0.393481, 9.022857], [9.013657, 6.927613, 7.766862], [2.232835, 2.381843, 8.166982], [9.211257, -0.79614, 7.437088], [2.283211, 5.284477, 7.379362], [9.264533, 1.939929, 6.461899], [1.863885, 8.120384, 6.729419], [9.449202, 4.882514, 5.830696], [2.558567, 0.390171, 6.117607], [8.17717, 8.397163, 5.099398], [2.154817, 3.07031, 5.428785], [3.673937, -0.011703, 15.083567], [5.887623, 6.076636, 14.948743], [2.986805, 2.872338, 15.832017], [5.739461, -1.581386, 15.577439], [3.385913, 5.70606, 16.408083], [5.61933, 1.181748, 16.416538], [3.336741, -2.046871, 17.155054], [5.468128, 4.065749, 16.905738], [3.285193, 0.765882, 17.963162], [5.673998, -3.692657, 17.676365], [3.200717, 3.665415, 18.5533], [5.599241, -0.898785, 18.397765], [3.324551, -4.0852, 19.284501], [5.581347, 2.041829, 19.087218], [5.82313, 3.658603, 0.467606], [8.090747, 9.795131, 0.255458], [5.808243, 6.584889, 1.161418], [8.202595, 2.045603, 0.995075], [5.747625, 9.389428, 1.897541], [8.121259, 4.938495, 1.566889], [5.935009, 1.63022, 2.673771], [8.080448, 7.742433, 2.359722], [5.782259, 4.509156, 3.139257], [8.034131, 0.02399, 3.117721], [5.681909, 7.259006, 4.019026], [8.427945, 2.841149, 3.717434], [5.533007, -0.413512, 4.650674], [7.759865, 5.707095, 4.427983], [4.612585, 2.617467, 14.118014], [7.870979, -2.661918, 14.450469], [4.232968, 5.294957, 13.441494], [6.547254, 0.751378, 13.750432], [5.048564, -2.11508, 12.907445], [6.764709, 3.766689, 13.098394], [4.460427, 0.460688, 12.125991], [6.654663, 6.546253, 12.19446], [4.489422, 3.337334, 11.391162], [6.957643, -1.24028, 11.767364], [4.452532, 6.119517, 10.52322], [6.798029, 1.685325, 11.03448], [4.580405, -1.723795, 10.163494], [6.850539, 4.475718, 10.193118], [4.501926, 1.239644, 9.408715], [6.779565, 7.345, 9.406562], [4.581668, 4.033357, 8.545739], [6.876169, -0.402507, 9.034209], [4.372155, 6.938222, 7.786524], [6.874478, 2.371609, 8.177979], [4.57585, -0.803149, 7.445345], [6.913559, 5.286084, 7.385214], [4.628117, 1.933317, 6.467791], [6.502887, 8.120365, 6.7361], [4.810916, 4.888132, 5.829188], [7.195654, 0.391778, 6.120578], [3.540401, 8.395144, 5.102712], [6.787835, 3.071786, 5.43604]]}, "relaxed_by_dft_angstrom": {"symbols": ["Ti", "Ti", "Ti", "Ti", "Ti", "Ti", "Ti", "Ti", "Ti", "Ti", "Ti", "Ti", "Ti", "Ti", "Ti", "Ti", "Ti", "Ti", "Ti", "Ti", "Ti", "Ti", "Ti", "Ti", "Ti", "Ti", "Ti", "Ti", "Ti", "Ti", "Ti", "Ti", "Ti", "Ti", "Ti", "Ti", "Ti", "Ti", "Ti", "Ti", "Ti", "Ti", "Ti", "Ti", "Ti", "Ti", "Ti", "Ti", "Ti", "Ti", "Ti", "Ti", "Ti", "Ti", "Ti", "Ti", "Ti", "Ti", "Ti", "Ti", "Ti", "Ti", "Ti", "Ti", "Ti", "Ti", "Ti", "Ti", "Ti", "Ti", "Ti", "Ti", "Ti", "Ti", "Ti", "Ti", "Ti", "Ti", "Ti", "Ti", "Ti", "Ti", "Ti", "Ti", "Ti", "Ti", "Ti", "Ti", "Ru", "Ti", "Ti", "Ti", "Ti", "Ti", "Ti", "Ti", "Ti", "Ti", "Ti", "Ti", "Ti", "Ti", "Ti", "Ti", "Ti", "Ti", "Ti", "Ti", "Ti", "Ti", "Ti", "Ti"], "cell": [[9.2738, 0.0, 0.0], [0.0, 10.582654, 0.0], [2.086605, -4.938572, 19.524311]], "positions": [[8.288965, 0.001509, 15.149053], [10.489462, 6.140696, 14.895679], [7.611338, 2.858795, 15.838012], [10.387361, -1.555361, 15.479955], [8.007501, 5.671731, 16.444643], [10.256556, 1.188914, 16.415164], [7.99333, -2.044322, 17.184862], [10.108721, 4.073067, 16.876372], [7.922838, 0.765452, 17.996146], [10.306472, -3.689438, 17.651457], [7.847294, 3.652923, 18.558123], [10.250277, -0.879443, 18.377382], [7.963696, -4.090064, 19.298717], [10.233971, 2.04194, 19.079016], [1.191593, 3.656317, 0.449561], [3.459805, 9.791315, 0.25534], [1.181607, 6.583943, 1.15158], [3.566524, 2.045803, 0.992138], [1.117823, 9.390296, 1.885572], [3.496923, 4.933385, 1.559799], [1.299293, 1.631201, 2.65817], [3.447039, 7.738623, 2.361102], [1.155729, 4.508781, 3.127628], [3.402828, 0.020829, 3.11505], [1.044506, 7.260689, 4.015298], [3.793215, 2.838205, 3.719954], [0.896406, -0.40474, 4.648845], [3.118455, 5.707641, 4.428211], [9.229792, 2.634609, 14.117334], [3.300035, -2.703196, 14.326971], [8.813457, 5.332466, 13.445645], [1.950353, 0.836748, 13.714842], [9.511667, -2.41649, 12.794257], [2.112315, 3.792643, 13.125275], [9.097433, 0.394759, 12.181985], [2.11837, 6.483916, 12.102238], [9.126622, 3.348659, 11.403143], [2.363196, -1.232547, 11.787231], [9.086016, 6.096624, 10.531069], [2.123947, 1.686806, 11.037325], [9.23781, -1.641742, 10.134237], [2.219216, 4.46626, 10.163414], [9.12689, 1.252604, 9.402508], [2.123884, 7.36289, 9.420573], [9.202588, 4.036118, 8.543443], [2.254091, -0.382502, 9.038561], [9.011262, 6.943738, 7.745512], [2.236054, 2.378287, 8.178315], [9.204642, -0.782882, 7.443107], [2.270188, 5.284946, 7.392292], [9.264412, 1.951824, 6.462719], [1.862726, 8.126515, 6.728904], [9.451341, 4.89124, 5.817363], [2.559254, 0.392323, 6.122762], [8.174034, 8.408382, 5.095137], [2.157794, 3.07748, 5.435314], [3.63079, -0.014737, 15.127659], [5.869346, 6.114811, 14.941577], [2.974793, 2.861026, 15.84413], [5.741222, -1.536298, 15.522773], [3.36977, 5.695392, 16.404211], [5.621146, 1.19327, 16.41962], [3.35, -2.057149, 17.150174], [5.469618, 4.07259, 16.877418], [3.290716, 0.762001, 17.976049], [5.676213, -3.693956, 17.653481], [3.210688, 3.665545, 18.55114], [5.606531, -0.891858, 18.387181], [3.32652, -4.088046, 19.281849], [5.588751, 2.041714, 19.088138], [5.831647, 3.657326, 0.458713], [8.09345, 9.791519, 0.25015], [5.819462, 6.586914, 1.157986], [8.205138, 2.047784, 0.988447], [5.753363, 9.386237, 1.895978], [8.133667, 4.935706, 1.557512], [5.935691, 1.63194, 2.663312], [8.086134, 7.74094, 2.355633], [5.792117, 4.511071, 3.135891], [8.040318, 0.023273, 3.107894], [5.681705, 7.259222, 4.022904], [8.426459, 2.83896, 3.713748], [5.533752, -0.406703, 4.655238], [7.755605, 5.709948, 4.428853], [4.597443, 2.624617, 14.131053], [7.867667, -2.673345, 14.455801], [4.215441, 5.300724, 13.455295], [6.575266, 0.812277, 13.743163], [5.071578, -2.131736, 12.937571], [6.741746, 3.795809, 13.11777], [4.453419, 0.416857, 12.185521], [6.733722, 6.561108, 12.159111], [4.474636, 3.350538, 11.416867], [6.966358, -1.234641, 11.790979], [4.451986, 6.142633, 10.564058], [6.772908, 1.692274, 11.052374], [4.592751, -1.713204, 10.160472], [6.841843, 4.466257, 10.189815], [4.496612, 1.252632, 9.426793], [6.785413, 7.342444, 9.419225], [4.577538, 4.043664, 8.547139], [6.866288, -0.390377, 9.041874], [4.374892, 6.933464, 7.777714], [6.865067, 2.373541, 8.181698], [4.566603, -0.794061, 7.456769], [6.91534, 5.287946, 7.389897], [4.628275, 1.933605, 6.475803], [6.500738, 8.129602, 6.739894], [4.80359, 4.885425, 5.83437], [7.199045, 0.398557, 6.119928], [3.542263, 8.402352, 5.104546], [6.786588, 3.077913, 5.439773]]}}, {"cell": "Σ13(31-40) tilt boundary with one Ru", "site": "in place of one Ti, 0.4 Å from site 4, 5 neighbours at 2.32–2.75 Å and the next at 2.95", "energy_from_the_grain_eV": -0.84, "k_mesh": [4, 3, 2], "energy_eV": -283866.5650976937, "stress_GPa": [[-2.9402, -0.0111, -0.308], [-0.0111, 0.0098, -0.0369], [-0.308, -0.0369, -0.6061]], "total_site_moment_bohr_magnetons": 0.0, "start_made_by": "relaxation in the learned potential PET-MAD", "start_angstrom": {"symbols": ["Ti", "Ti", "Ti", "Ti", "Ti", "Ti", "Ti", "Ti", "Ti", "Ti", "Ti", "Ti", "Ti", "Ti", "Ti", "Ti", "Ti", "Ti", "Ti", "Ti", "Ti", "Ti", "Ti", "Ti", "Ti", "Ti", "Ti", "Ti", "Ti", "Ti", "Ti", "Ti", "Ti", "Ti", "Ti", "Ti", "Ti", "Ti", "Ti", "Ti", "Ti", "Ti", "Ti", "Ti", "Ti", "Ti", "Ti", "Ti", "Ti", "Ti", "Ti", "Ti", "Ti", "Ti", "Ti", "Ti", "Ti", "Ti", "Ti", "Ti", "Ti", "Ti", "Ti", "Ti", "Ti", "Ti", "Ti", "Ti", "Ti", "Ti", "Ti", "Ti", "Ti", "Ti", "Ti", "Ti", "Ti", "Ti", "Ti", "Ti", "Ti", "Ru", "Ti", "Ti", "Ti", "Ti", "Ti", "Ti", "Ti", "Ti", "Ti", "Ti", "Ti", "Ti", "Ti", "Ti", "Ti", "Ti", "Ti", "Ti", "Ti", "Ti", "Ti", "Ti", "Ti", "Ti", "Ti", "Ti", "Ti", "Ti", "Ti", "Ti"], "cell": [[9.2738, 0.0, 0.0], [0.0, 10.582654, 0.0], [2.086605, -4.938572, 19.524311]], "positions": [[8.268352, 0.010458, 15.119832], [10.484023, 6.130658, 14.929354], [7.595705, 2.881451, 15.837561], [10.338445, -1.538733, 15.540313], [7.983068, 5.694347, 16.459736], [10.239271, 1.206698, 16.415948], [7.93662, -2.035749, 17.186869], [10.084499, 4.084, 16.906716], [7.898086, 0.78672, 17.960888], [10.270324, -3.669015, 17.685695], [7.815842, 3.655636, 18.57566], [10.195716, -0.86899, 18.41311], [7.930934, -4.08267, 19.317017], [10.194044, 2.041121, 19.102802], [1.163623, 3.675496, 0.437029], [3.428142, 9.805423, 0.265034], [1.137235, 6.548564, 1.191201], [3.535476, 2.039454, 0.992861], [1.104569, 9.363664, 1.908686], [3.417197, 4.928869, 1.618881], [1.245144, 1.650935, 2.639672], [3.437265, 7.735454, 2.362077], [0.995259, 4.456927, 3.204179], [3.39545, 0.023528, 3.11962], [1.064609, 7.259953, 4.0213], [3.802602, 2.829911, 3.705063], [0.891797, -0.34391, 4.659589], [3.119017, 5.688934, 4.433732], [9.227205, 2.640126, 14.123394], [3.20421, -2.680763, 14.458441], [8.819447, 5.325748, 13.458385], [1.932863, 0.822752, 13.72707], [9.512358, -2.405305, 12.817677], [2.116127, 3.774025, 13.108136], [9.107352, 0.423474, 12.156755], [2.178746, 6.502594, 12.135874], [9.148915, 3.347532, 11.39945], [2.368073, -1.224133, 11.781814], [9.140238, 6.112091, 10.55082], [2.173519, 1.682584, 11.022325], [9.252667, -1.638971, 10.121584], [2.260255, 4.463968, 10.169791], [9.169974, 1.282025, 9.38603], [2.162984, 7.363371, 9.432979], [9.260749, 4.054296, 8.550107], [2.276839, -0.381131, 9.018532], [9.036196, 6.960847, 7.780893], [2.292109, 2.390276, 8.161537], [9.240435, -0.779163, 7.418949], [2.313576, 5.301668, 7.392398], [9.312928, 1.965673, 6.510941], [1.897161, 8.128804, 6.740178], [9.489316, 4.937352, 5.87328], [2.605019, 0.385309, 6.138663], [8.203732, 8.422062, 5.084553], [2.181798, 3.051767, 5.422066], [3.631972, 0.011482, 15.125623], [5.846297, 6.131794, 14.924947], [2.960503, 2.880952, 15.846626], [5.703658, -1.53637, 15.536158], [3.347124, 5.694088, 16.465611], [5.595655, 1.21496, 16.419843], [3.29922, -2.026585, 17.195423], [5.448023, 4.084195, 16.905255], [3.25256, 0.781708, 17.979456], [5.629262, -3.668629, 17.68406], [3.178575, 3.661847, 18.586494], [5.558677, -0.85272, 18.390235], [3.274371, -4.074169, 19.339477], [5.550812, 2.031584, 19.10837], [5.750022, 3.675472, 0.435032], [8.06405, 9.8109, 0.279056], [5.779572, 6.547783, 1.158043], [8.14006, 2.126917, 1.019835], [5.724655, 9.362728, 1.891863], [8.069277, 4.894601, 1.565847], [5.903996, 1.602119, 2.637232], [8.059881, 7.740953, 2.357987], [5.778992, 4.478089, 3.104621], [8.040809, 0.008143, 3.07527], [5.698483, 7.230152, 4.023664], [8.621898, 2.550331, 3.830425], [5.552235, -0.437068, 4.628013], [7.810916, 5.742115, 4.42666], [4.591707, 2.640618, 14.122641], [7.837628, -2.679214, 14.449845], [4.181658, 5.324237, 13.458001], [6.571839, 0.827484, 13.721425], [4.874488, -2.408007, 12.814596], [6.752046, 3.776522, 13.098182], [4.469937, 0.423797, 12.159341], [6.809948, 6.501791, 12.126505], [4.514416, 3.346849, 11.391194], [7.002372, -1.220915, 11.774188], [4.504197, 6.107244, 10.538075], [6.805905, 1.681344, 11.009635], [4.625037, -1.63422, 10.118355], [6.892786, 4.459293, 10.148661], [4.537341, 1.265201, 9.377481], [6.790823, 7.359621, 9.418664], [4.61994, 4.045845, 8.524096], [6.920352, -0.375789, 8.990524], [4.40902, 6.938062, 7.754189], [6.914847, 2.401988, 8.119251], [4.60663, -0.784606, 7.422113], [6.952497, 5.283312, 7.362723], [4.691283, 1.944225, 6.416932], [6.538021, 8.129117, 6.724171], [4.846461, 4.875422, 5.805453], [7.241286, 0.407971, 6.072769], [3.563305, 8.388915, 5.093014], [6.914075, 3.102995, 5.331007]]}, "relaxed_by_dft_angstrom": {"symbols": ["Ti", "Ti", "Ti", "Ti", "Ti", "Ti", "Ti", "Ti", "Ti", "Ti", "Ti", "Ti", "Ti", "Ti", "Ti", "Ti", "Ti", "Ti", "Ti", "Ti", "Ti", "Ti", "Ti", "Ti", "Ti", "Ti", "Ti", "Ti", "Ti", "Ti", "Ti", "Ti", "Ti", "Ti", "Ti", "Ti", "Ti", "Ti", "Ti", "Ti", "Ti", "Ti", "Ti", "Ti", "Ti", "Ti", "Ti", "Ti", "Ti", "Ti", "Ti", "Ti", "Ti", "Ti", "Ti", "Ti", "Ti", "Ti", "Ti", "Ti", "Ti", "Ti", "Ti", "Ti", "Ti", "Ti", "Ti", "Ti", "Ti", "Ti", "Ti", "Ti", "Ti", "Ti", "Ti", "Ti", "Ti", "Ti", "Ti", "Ti", "Ti", "Ru", "Ti", "Ti", "Ti", "Ti", "Ti", "Ti", "Ti", "Ti", "Ti", "Ti", "Ti", "Ti", "Ti", "Ti", "Ti", "Ti", "Ti", "Ti", "Ti", "Ti", "Ti", "Ti", "Ti", "Ti", "Ti", "Ti", "Ti", "Ti", "Ti", "Ti"], "cell": [[9.2738, 0.0, 0.0], [0.0, 10.582654, 0.0], [2.086605, -4.938572, 19.524311]], "positions": [[8.26405, 0.003387, 15.126251], [10.480581, 6.12084, 14.926085], [7.594633, 2.875657, 15.839025], [10.33755, -1.544421, 15.537828], [7.977958, 5.690483, 16.456322], [10.231378, 1.200188, 16.429566], [7.94186, -2.033873, 17.190783], [10.083574, 4.080131, 16.91209], [7.887045, 0.787716, 17.977668], [10.267367, -3.67636, 17.680481], [7.823038, 3.660176, 18.581432], [10.199219, -0.861847, 18.414329], [7.926597, -4.087591, 19.303735], [10.190354, 2.034673, 19.10948], [1.178485, 3.685334, 0.444202], [3.416253, 9.803291, 0.256001], [1.116418, 6.573468, 1.190622], [3.544209, 2.050309, 1.000779], [1.074191, 9.374802, 1.918451], [3.428004, 4.959313, 1.573103], [1.255682, 1.646915, 2.669539], [3.42131, 7.752606, 2.367892], [1.082947, 4.442697, 3.168199], [3.394864, 0.048952, 3.107113], [1.038519, 7.239922, 4.036021], [3.789288, 2.84631, 3.681326], [0.909895, -0.391651, 4.66077], [3.108717, 5.69918, 4.42726], [9.231703, 2.634131, 14.125676], [3.205004, -2.692106, 14.459653], [8.826261, 5.318626, 13.4497], [1.934774, 0.81937, 13.73289], [9.512634, -2.411762, 12.819125], [2.121369, 3.767367, 13.103986], [9.114268, 0.424139, 12.15652], [2.177287, 6.496753, 12.131935], [9.157738, 3.342694, 11.393821], [2.37502, -1.231369, 11.787473], [9.145166, 6.10791, 10.54109], [2.180316, 1.678454, 11.016141], [9.257865, -1.638509, 10.12665], [2.260771, 4.462979, 10.16078], [9.170226, 1.280841, 9.38543], [2.160765, 7.365131, 9.429523], [9.267872, 4.052017, 8.518003], [2.276717, -0.37768, 9.021925], [9.039524, 6.944893, 7.766195], [2.304343, 2.382964, 8.159365], [9.239629, -0.789228, 7.427162], [2.307282, 5.309959, 7.38478], [9.324161, 1.9142, 6.478967], [1.894978, 8.138753, 6.737876], [9.461902, 4.900681, 5.852636], [2.608764, 0.402169, 6.117411], [8.191354, 8.41401, 5.108959], [2.17766, 3.064136, 5.431634], [3.631458, 0.000334, 15.121162], [5.847447, 6.115673, 14.915389], [2.95659, 2.872776, 15.846021], [5.702727, -1.551543, 15.531594], [3.344002, 5.684446, 16.460985], [5.592069, 1.205141, 16.414791], [3.293151, -2.030809, 17.187775], [5.447489, 4.072911, 16.90508], [3.256416, 0.781004, 17.984306], [5.624812, -3.669418, 17.675937], [3.172122, 3.658031, 18.580203], [5.562783, -0.866467, 18.373294], [3.274921, -4.080756, 19.31941], [5.542672, 2.047855, 19.106634], [5.764524, 3.680173, 0.44547], [8.065664, 9.807908, 0.287372], [5.782026, 6.573523, 1.164841], [8.162962, 2.107232, 1.011391], [5.713445, 9.398541, 1.896181], [8.066111, 4.859143, 1.614925], [5.951183, 1.660018, 2.677712], [8.036969, 7.740735, 2.387439], [5.741242, 4.519944, 3.105329], [8.030551, 0.038254, 3.145675], [5.670984, 7.242356, 4.042096], [8.677272, 2.55558, 3.881762], [5.552996, -0.421975, 4.619564], [7.784358, 5.741487, 4.4272], [4.595267, 2.633389, 14.118015], [7.84313, -2.690747, 14.457133], [4.187543, 5.315667, 13.448774], [6.576682, 0.822001, 13.722466], [4.87709, -2.414142, 12.81213], [6.758262, 3.772929, 13.092801], [4.477314, 0.42294, 12.15451], [6.813911, 6.497256, 12.126605], [4.52079, 3.344914, 11.383628], [7.007955, -1.224833, 11.776669], [4.506871, 6.10809, 10.534585], [6.812108, 1.683778, 11.009516], [4.625634, -1.636319, 10.109981], [6.901956, 4.459839, 10.143464], [4.546324, 1.262165, 9.373321], [6.796196, 7.359199, 9.42274], [4.615381, 4.058458, 8.52436], [6.923512, -0.376001, 9.003169], [4.403804, 6.949574, 7.753097], [6.919149, 2.413226, 8.119209], [4.603952, -0.764619, 7.42016], [6.939678, 5.286475, 7.359389], [4.693228, 1.969728, 6.382101], [6.531396, 8.134502, 6.742779], [4.818037, 4.874349, 5.808128], [7.210374, 0.413738, 6.109206], [3.547971, 8.401539, 5.095764], [6.916704, 3.103164, 5.29231]]}}, {"cell": "Σ13(31-40) tilt boundary with one Ru", "site": "in place of one Ti, 0.3 Å from site 2, 4 neighbours at 2.28–2.69 Å and the next at 2.88", "energy_from_the_grain_eV": -0.799, "k_mesh": [4, 3, 2], "energy_eV": -283866.52487242554, "stress_GPa": [[-2.9618, -0.0894, 0.0052], [-0.0894, 0.0067, 0.0037], [0.0052, 0.0037, -0.6666]], "total_site_moment_bohr_magnetons": 0.0, "start_made_by": "relaxation in the learned potential PET-MAD", "start_angstrom": {"symbols": ["Ti", "Ti", "Ti", "Ti", "Ti", "Ti", "Ti", "Ti", "Ti", "Ti", "Ti", "Ti", "Ti", "Ti", "Ti", "Ti", "Ti", "Ti", "Ti", "Ti", "Ti", "Ti", "Ti", "Ti", "Ti", "Ti", "Ti", "Ru", "Ti", "Ti", "Ti", "Ti", "Ti", "Ti", "Ti", "Ti", "Ti", "Ti", "Ti", "Ti", "Ti", "Ti", "Ti", "Ti", "Ti", "Ti", "Ti", "Ti", "Ti", "Ti", "Ti", "Ti", "Ti", "Ti", "Ti", "Ti", "Ti", "Ti", "Ti", "Ti", "Ti", "Ti", "Ti", "Ti", "Ti", "Ti", "Ti", "Ti", "Ti", "Ti", "Ti", "Ti", "Ti", "Ti", "Ti", "Ti", "Ti", "Ti", "Ti", "Ti", "Ti", "Ti", "Ti", "Ti", "Ti", "Ti", "Ti", "Ti", "Ti", "Ti", "Ti", "Ti", "Ti", "Ti", "Ti", "Ti", "Ti", "Ti", "Ti", "Ti", "Ti", "Ti", "Ti", "Ti", "Ti", "Ti", "Ti", "Ti", "Ti", "Ti", "Ti", "Ti"], "cell": [[9.2738, 0.0, 0.0], [0.0, 10.582654, 0.0], [2.086605, -4.938572, 19.524311]], "positions": [[8.278903, 0.00299, 15.117422], [10.494777, 6.12043, 14.915969], [7.61003, 2.880896, 15.833258], [10.348678, -1.549643, 15.556789], [7.996387, 5.704857, 16.45868], [10.256476, 1.195285, 16.410469], [7.960987, -2.020292, 17.215094], [10.09634, 4.079987, 16.883478], [7.919643, 0.787492, 17.957277], [10.295402, -3.671494, 17.677343], [7.8416, 3.684913, 18.557588], [10.240295, -0.854264, 18.431757], [7.958104, -4.056026, 19.31711], [10.230811, 2.054778, 19.069608], [1.20726, 3.699138, 0.508371], [3.459152, 9.818292, 0.253319], [1.177395, 6.595729, 1.129122], [3.571934, 2.08753, 1.027272], [1.126122, 9.382953, 1.904376], [3.517531, 5.021258, 1.644101], [1.300995, 1.639097, 2.696541], [3.479481, 7.754294, 2.318434], [1.276009, 4.513025, 3.209832], [3.410323, 0.034016, 3.107215], [1.081444, 7.220902, 3.960493], [3.774296, 2.818641, 3.725988], [0.910809, -0.439525, 4.645057], [2.969173, 5.838207, 4.603032], [9.233334, 2.624186, 14.109564], [3.208295, -2.690305, 14.465849], [8.821184, 5.313274, 13.454084], [1.93773, 0.804909, 13.726953], [9.516299, -2.420672, 12.826002], [2.117242, 3.759625, 13.094209], [9.103096, 0.404391, 12.160163], [2.171149, 6.487907, 12.129269], [9.136012, 3.328454, 11.382513], [2.365416, -1.243883, 11.783062], [9.121501, 6.088341, 10.539539], [2.155806, 1.654692, 11.022966], [9.238437, -1.662564, 10.126989], [2.230687, 4.435378, 10.151315], [9.142871, 1.237123, 9.387706], [2.131578, 7.35123, 9.42142], [9.205957, 4.023005, 8.525469], [2.262523, -0.413417, 9.016111], [9.000638, 6.928537, 7.782902], [2.225176, 2.351087, 8.166732], [9.23124, -0.809695, 7.424469], [2.25976, 5.247609, 7.427376], [9.261713, 1.922302, 6.444879], [1.868347, 8.064268, 6.693939], [9.451046, 4.904072, 5.827896], [2.573174, 0.363315, 6.114852], [8.192936, 8.389968, 5.093207], [2.151009, 3.015231, 5.451021], [3.641633, 0.003406, 15.121854], [5.854865, 6.123744, 14.915427], [2.972836, 2.878787, 15.835331], [5.71227, -1.54394, 15.559635], [3.360295, 5.701669, 16.467237], [5.613683, 1.203503, 16.414993], [3.320814, -2.023468, 17.222041], [5.460738, 4.082181, 16.885654], [3.285865, 0.784152, 17.970272], [5.657823, -3.663296, 17.678231], [3.208799, 3.672238, 18.562929], [5.599185, -0.851823, 18.434914], [3.327065, -4.060281, 19.326451], [5.59581, 2.048705, 19.091305], [5.831961, 3.706219, 0.488307], [8.099998, 9.812149, 0.254526], [5.852422, 6.605938, 1.12482], [8.20644, 2.069293, 1.005548], [5.76141, 9.406745, 1.883358], [8.164788, 4.948934, 1.619182], [5.938531, 1.650477, 2.683877], [8.093206, 7.781083, 2.351259], [5.789185, 4.537303, 3.133914], [8.046203, 0.036558, 3.11521], [5.695367, 7.286678, 3.958593], [8.43763, 2.864338, 3.727063], [5.538092, -0.407557, 4.641567], [7.753138, 5.724091, 4.425167], [4.597477, 2.624897, 14.11135], [7.840917, -2.68726, 14.45964], [4.184036, 5.313128, 13.455956], [6.573074, 0.809851, 13.726269], [4.879239, -2.418556, 12.827589], [6.754155, 3.76368, 13.09214], [4.467828, 0.406663, 12.155759], [6.801153, 6.490114, 12.123366], [4.502515, 3.329471, 11.382678], [6.999717, -1.238906, 11.781359], [4.477664, 6.090153, 10.52685], [6.793298, 1.664789, 11.017259], [4.605765, -1.665781, 10.12301], [6.863063, 4.450772, 10.146432], [4.507266, 1.246686, 9.382557], [6.765132, 7.345064, 9.416127], [4.578505, 4.022391, 8.504893], [6.899513, -0.404986, 9.009426], [4.371791, 6.929783, 7.78006], [6.870899, 2.366265, 8.151687], [4.591362, -0.800721, 7.42086], [6.891361, 5.289122, 7.366353], [4.623779, 1.956755, 6.448973], [6.491031, 8.115295, 6.704896], [4.724871, 4.920295, 5.744305], [7.193713, 0.390191, 6.107076], [3.553076, 8.408593, 5.065512], [6.781756, 3.087085, 5.420714]]}, "relaxed_by_dft_angstrom": {"symbols": ["Ti", "Ti", "Ti", "Ti", "Ti", "Ti", "Ti", "Ti", "Ti", "Ti", "Ti", "Ti", "Ti", "Ti", "Ti", "Ti", "Ti", "Ti", "Ti", "Ti", "Ti", "Ti", "Ti", "Ti", "Ti", "Ti", "Ti", "Ru", "Ti", "Ti", "Ti", "Ti", "Ti", "Ti", "Ti", "Ti", "Ti", "Ti", "Ti", "Ti", "Ti", "Ti", "Ti", "Ti", "Ti", "Ti", "Ti", "Ti", "Ti", "Ti", "Ti", "Ti", "Ti", "Ti", "Ti", "Ti", "Ti", "Ti", "Ti", "Ti", "Ti", "Ti", "Ti", "Ti", "Ti", "Ti", "Ti", "Ti", "Ti", "Ti", "Ti", "Ti", "Ti", "Ti", "Ti", "Ti", "Ti", "Ti", "Ti", "Ti", "Ti", "Ti", "Ti", "Ti", "Ti", "Ti", "Ti", "Ti", "Ti", "Ti", "Ti", "Ti", "Ti", "Ti", "Ti", "Ti", "Ti", "Ti", "Ti", "Ti", "Ti", "Ti", "Ti", "Ti", "Ti", "Ti", "Ti", "Ti", "Ti", "Ti", "Ti", "Ti"], "cell": [[9.2738, 0.0, 0.0], [0.0, 10.582654, 0.0], [2.086605, -4.938572, 19.524311]], "positions": [[8.277293, 0.000908, 15.116982], [10.499647, 6.122205, 14.916174], [7.616199, 2.874453, 15.835503], [10.352791, -1.547262, 15.546519], [7.999776, 5.697172, 16.457648], [10.256629, 1.197517, 16.410478], [7.964645, -2.022807, 17.209175], [10.108388, 4.084154, 16.887295], [7.929158, 0.772187, 17.975876], [10.301044, -3.673886, 17.671899], [7.848537, 3.669653, 18.552435], [10.253246, -0.866602, 18.41356], [7.965919, -4.074971, 19.31788], [10.238171, 2.064821, 19.067352], [1.220489, 3.677303, 0.502249], [3.470405, 9.799294, 0.265147], [1.169889, 6.569438, 1.13603], [3.583613, 2.061971, 1.03113], [1.142365, 9.386727, 1.895806], [3.528964, 4.992193, 1.667501], [1.319601, 1.631855, 2.691937], [3.464887, 7.703584, 2.355013], [1.190467, 4.539105, 3.174739], [3.424438, 0.01044, 3.128017], [1.053637, 7.21501, 4.053707], [3.799101, 2.808995, 3.737408], [0.918432, -0.450653, 4.640966], [2.921996, 5.798725, 4.599706], [9.234752, 2.627562, 14.111808], [3.210532, -2.68977, 14.46333], [8.823378, 5.31591, 13.453491], [1.937342, 0.816554, 13.723143], [9.508126, -2.415489, 12.821748], [2.117334, 3.767997, 13.091949], [9.100287, 0.419021, 12.156294], [2.160576, 6.493429, 12.131331], [9.131526, 3.342465, 11.379282], [2.359528, -1.232952, 11.786634], [9.109713, 6.099304, 10.548781], [2.149259, 1.67605, 11.011783], [9.231487, -1.644935, 10.120996], [2.226033, 4.458679, 10.14374], [9.136043, 1.255721, 9.384636], [2.122062, 7.35806, 9.433868], [9.201594, 4.051641, 8.522096], [2.247436, -0.388973, 9.012393], [8.995258, 6.938942, 7.780029], [2.221258, 2.38082, 8.136349], [9.210424, -0.791343, 7.423587], [2.26037, 5.31901, 7.361589], [9.273822, 1.925123, 6.435784], [1.880474, 8.122179, 6.749281], [9.398773, 4.884532, 5.845699], [2.582754, 0.367807, 6.107158], [8.180462, 8.381146, 5.100853], [2.156786, 3.033477, 5.410198], [3.642375, 0.002061, 15.123493], [5.861785, 6.122675, 14.918885], [2.975471, 2.875619, 15.836958], [5.714009, -1.547602, 15.558538], [3.368713, 5.696959, 16.460206], [5.621752, 1.200322, 16.426824], [3.331817, -2.027471, 17.213045], [5.470924, 4.076608, 16.889864], [3.28809, 0.777121, 17.973971], [5.664112, -3.670513, 17.688622], [3.222096, 3.671058, 18.562951], [5.603714, -0.855237, 18.430724], [3.33265, -4.075958, 19.321177], [5.596569, 2.038724, 19.10397], [5.830188, 3.679142, 0.470612], [8.101829, 9.803692, 0.261688], [5.847941, 6.603949, 1.135786], [8.220425, 2.070081, 0.99877], [5.764546, 9.385937, 1.899203], [8.151458, 4.951974, 1.56444], [5.950719, 1.63466, 2.670131], [8.120708, 7.773219, 2.357805], [5.8271, 4.495439, 3.121828], [8.05883, 0.030406, 3.107013], [5.693692, 7.244294, 3.95453], [8.44271, 2.847801, 3.71283], [5.552248, -0.407459, 4.649788], [7.752213, 5.70019, 4.39344], [4.598403, 2.62772, 14.118927], [7.844492, -2.690365, 14.463195], [4.187785, 5.315329, 13.452631], [6.565927, 0.812008, 13.729706], [4.874854, -2.41038, 12.82883], [6.753214, 3.765546, 13.092983], [4.464176, 0.421878, 12.148913], [6.794222, 6.491521, 12.130745], [4.496082, 3.337856, 11.384052], [6.996903, -1.234755, 11.785051], [4.473801, 6.101577, 10.543382], [6.787258, 1.674551, 11.014413], [4.592859, -1.648235, 10.129271], [6.851111, 4.460389, 10.144002], [4.496562, 1.269805, 9.375027], [6.765585, 7.361792, 9.430035], [4.561929, 4.032924, 8.498632], [6.881563, -0.391756, 9.01504], [4.390496, 6.930026, 7.812408], [6.880035, 2.38013, 8.150344], [4.574926, -0.794172, 7.422131], [6.885508, 5.296513, 7.367716], [4.635081, 1.966351, 6.448702], [6.479203, 8.118626, 6.709215], [4.713099, 4.940008, 5.723326], [7.202999, 0.39163, 6.104994], [3.57792, 8.364205, 5.089763], [6.786726, 3.08258, 5.410727]]}}, {"cell": "Σ13(31-40) tilt boundary with one Ru", "site": "interstitial, 12 neighbours at 2.45–3.31 Å and the next at 3.72", "energy_from_the_grain_eV": -0.501, "k_mesh": [4, 3, 2], "energy_eV": -286370.52375464165, "stress_GPa": [[-3.5739, -0.0612, -0.37], [-0.0612, -1.2356, -0.0864], [-0.37, -0.0864, -2.1529]], "total_site_moment_bohr_magnetons": 0.0, "start_made_by": "relaxation in the learned potential PET-MAD", "start_angstrom": {"symbols": ["Ti", "Ti", "Ti", "Ti", "Ti", "Ti", "Ti", "Ti", "Ti", "Ti", "Ti", "Ti", "Ti", "Ti", "Ti", "Ti", "Ti", "Ti", "Ti", "Ti", "Ti", "Ti", "Ti", "Ti", "Ti", "Ti", "Ti", "Ti", "Ti", "Ti", "Ti", "Ti", "Ti", "Ti", "Ti", "Ti", "Ti", "Ti", "Ti", "Ti", "Ti", "Ti", "Ti", "Ti", "Ti", "Ti", "Ti", "Ti", "Ti", "Ti", "Ti", "Ti", "Ti", "Ti", "Ti", "Ti", "Ti", "Ti", "Ti", "Ti", "Ti", "Ti", "Ti", "Ti", "Ti", "Ti", "Ti", "Ti", "Ti", "Ti", "Ti", "Ti", "Ti", "Ti", "Ti", "Ti", "Ti", "Ti", "Ti", "Ti", "Ti", "Ti", "Ti", "Ti", "Ti", "Ti", "Ti", "Ti", "Ti", "Ti", "Ti", "Ti", "Ti", "Ti", "Ti", "Ti", "Ti", "Ti", "Ti", "Ti", "Ti", "Ti", "Ti", "Ti", "Ti", "Ti", "Ti", "Ti", "Ti", "Ti", "Ti", "Ti", "Ru"], "cell": [[9.2738, 0.0, 0.0], [0.0, 10.582654, 0.0], [2.086605, -4.938572, 19.524311]], "positions": [[8.205392, 0.010777, 15.077077], [10.354754, 6.496692, 14.937407], [7.803522, 2.920193, 15.704139], [10.318879, -1.361228, 15.534974], [8.053021, 5.672394, 16.430189], [10.172236, 1.364281, 16.389666], [7.956984, -2.069729, 17.144923], [10.25419, 4.109225, 17.383873], [7.936783, 0.798226, 17.922186], [10.285143, -3.625058, 17.731707], [7.855594, 3.622279, 18.573362], [10.210735, -0.846549, 18.387256], [7.972416, -4.107969, 19.259754], [10.284637, 2.03184, 19.152311], [1.170257, 3.621027, 0.454808], [3.513577, 9.807258, 0.307018], [1.195495, 6.521782, 1.212821], [3.564664, 2.041296, 0.974022], [1.139154, 9.370205, 1.961655], [3.490856, 4.910943, 1.541448], [1.288372, 1.593938, 2.663693], [3.452311, 7.721869, 2.334921], [1.152045, 4.456901, 3.120828], [3.407825, 0.020263, 3.138459], [1.043783, 7.213477, 4.04109], [3.791107, 2.825688, 3.686966], [0.901923, -0.444016, 4.647806], [3.128508, 5.686108, 4.376242], [10.334731, 3.826349, 14.854601], [3.145841, -2.609998, 14.440869], [8.812709, 5.412402, 13.309287], [1.760587, 0.945352, 13.731959], [9.449569, -2.348724, 12.804804], [2.142873, 3.69059, 12.628698], [9.00491, 0.343076, 12.003835], [2.058529, 6.517914, 12.13936], [9.087508, 3.320703, 11.226044], [2.287875, -1.196879, 11.783838], [9.078585, 6.093428, 10.47478], [2.12289, 1.638602, 10.908012], [9.198011, -1.706219, 10.074773], [2.211956, 4.432943, 10.02709], [9.110819, 1.224323, 9.295777], [2.114298, 7.336622, 9.396021], [9.19358, 4.022251, 8.447897], [2.226964, -0.418167, 8.971578], [9.001523, 6.905632, 7.741968], [2.225935, 2.359571, 8.098365], [9.200712, -0.831749, 7.38724], [2.269536, 5.282134, 7.310305], [9.256142, 1.904707, 6.400393], [1.868688, 8.102886, 6.724882], [9.438687, 4.861895, 5.789212], [2.548506, 0.36565, 6.109329], [8.159561, 8.362503, 5.090822], [2.154645, 3.039896, 5.3946], [3.609943, 0.03894, 15.150125], [5.806051, 6.095623, 14.904465], [3.183507, 2.717382, 16.275193], [5.650231, -1.571376, 15.553724], [3.306543, 5.628897, 16.461269], [5.635945, 1.21992, 16.366922], [3.290818, -2.105838, 17.196494], [5.589777, 4.110395, 16.87973], [3.289046, 0.655785, 18.002259], [5.655618, -3.72078, 17.647319], [3.333296, 3.692594, 18.758948], [5.602195, -0.90674, 18.369466], [3.316036, -4.119732, 19.313604], [5.59338, 2.006131, 19.059261], [5.821696, 3.661852, 0.423645], [8.099207, 9.788933, 0.403498], [5.817615, 6.55742, 1.141424], [8.186493, 2.052584, 1.017248], [5.759869, 9.363383, 1.930925], [8.123913, 4.917247, 1.578952], [5.918672, 1.593877, 2.644594], [8.089295, 7.727919, 2.388473], [5.782764, 4.473311, 3.108536], [8.03014, 0.017273, 3.168608], [5.675529, 7.221273, 4.012141], [8.420131, 2.822563, 3.704957], [5.53244, -0.437903, 4.64946], [7.758062, 5.681207, 4.397022], [4.42252, 2.640486, 14.100577], [7.753065, -2.67004, 14.414995], [4.035288, 5.322864, 13.498857], [6.393227, 0.713095, 13.701592], [4.789349, -2.426876, 12.802962], [6.680875, 3.749761, 13.099422], [4.363728, 0.430205, 12.149921], [6.722622, 6.459915, 12.09954], [4.519149, 3.302395, 11.313279], [6.890961, -1.281433, 11.712112], [4.407866, 6.062104, 10.590117], [6.764615, 1.658881, 11.020976], [4.538141, -1.65508, 10.109631], [6.828375, 4.473211, 10.109898], [4.497932, 1.221031, 9.344785], [6.707626, 7.321417, 9.405612], [4.571724, 4.033184, 8.482644], [6.873387, -0.419731, 9.007383], [4.366398, 6.894102, 7.760298], [6.848309, 2.364714, 8.151087], [4.564939, -0.83075, 7.412035], [6.904965, 5.281307, 7.325191], [4.623102, 1.910357, 6.418078], [6.492156, 8.099717, 6.729492], [4.800911, 4.863422, 5.792615], [7.172518, 0.373252, 6.134061], [3.531015, 8.368725, 5.074281], [6.785893, 3.048222, 5.413345], [8.759549, 2.331872, 13.537513]]}, "relaxed_by_dft_angstrom": {"symbols": ["Ti", "Ti", "Ti", "Ti", "Ti", "Ti", "Ti", "Ti", "Ti", "Ti", "Ti", "Ti", "Ti", "Ti", "Ti", "Ti", "Ti", "Ti", "Ti", "Ti", "Ti", "Ti", "Ti", "Ti", "Ti", "Ti", "Ti", "Ti", "Ti", "Ti", "Ti", "Ti", "Ti", "Ti", "Ti", "Ti", "Ti", "Ti", "Ti", "Ti", "Ti", "Ti", "Ti", "Ti", "Ti", "Ti", "Ti", "Ti", "Ti", "Ti", "Ti", "Ti", "Ti", "Ti", "Ti", "Ti", "Ti", "Ti", "Ti", "Ti", "Ti", "Ti", "Ti", "Ti", "Ti", "Ti", "Ti", "Ti", "Ti", "Ti", "Ti", "Ti", "Ti", "Ti", "Ti", "Ti", "Ti", "Ti", "Ti", "Ti", "Ti", "Ti", "Ti", "Ti", "Ti", "Ti", "Ti", "Ti", "Ti", "Ti", "Ti", "Ti", "Ti", "Ti", "Ti", "Ti", "Ti", "Ti", "Ti", "Ti", "Ti", "Ti", "Ti", "Ti", "Ti", "Ti", "Ti", "Ti", "Ti", "Ti", "Ti", "Ti", "Ru"], "cell": [[9.2738, 0.0, 0.0], [0.0, 10.582654, 0.0], [2.086605, -4.938572, 19.524311]], "positions": [[8.226045, 0.039167, 15.054961], [10.385072, 6.528198, 14.923027], [7.776211, 2.921195, 15.722396], [10.31371, -1.347401, 15.530022], [8.083333, 5.662939, 16.366731], [10.211716, 1.357223, 16.386936], [7.973004, -2.048209, 17.146215], [10.191906, 4.091673, 17.285636], [7.953498, 0.80196, 17.941516], [10.286599, -3.633563, 17.743249], [7.835451, 3.639195, 18.594318], [10.219236, -0.830782, 18.402871], [7.961109, -4.110432, 19.279789], [10.268584, 2.050462, 19.163825], [1.17434, 3.637146, 0.467336], [3.491075, 9.809474, 0.311183], [1.199611, 6.541565, 1.217538], [3.574725, 2.050223, 0.97735], [1.125928, 9.38268, 1.957309], [3.498099, 4.909107, 1.542667], [1.296859, 1.609363, 2.663009], [3.44741, 7.732378, 2.350823], [1.156252, 4.477501, 3.127473], [3.405452, 0.028859, 3.137281], [1.047828, 7.231388, 4.069267], [3.791616, 2.826934, 3.687428], [0.90437, -0.438117, 4.644241], [3.140341, 5.685392, 4.366297], [10.281743, 3.812958, 14.849873], [3.148243, -2.569232, 14.448953], [8.75448, 5.431377, 13.368463], [1.777265, 0.923789, 13.73071], [9.44787, -2.378351, 12.795988], [2.191759, 3.711017, 12.632005], [9.011824, 0.320495, 12.022769], [2.06721, 6.470228, 12.157817], [9.088485, 3.32475, 11.254587], [2.282036, -1.231484, 11.79117], [9.094284, 6.073564, 10.485241], [2.109935, 1.629464, 10.917132], [9.175645, -1.710953, 10.053801], [2.230363, 4.398276, 10.016771], [9.099465, 1.228529, 9.285512], [2.124595, 7.330197, 9.422779], [9.203265, 4.02171, 8.425018], [2.209895, -0.423615, 8.987427], [9.004759, 6.912156, 7.757958], [2.219353, 2.340024, 8.078059], [9.18798, -0.810659, 7.381797], [2.272542, 5.301059, 7.301266], [9.25243, 1.916199, 6.374416], [1.885434, 8.110243, 6.757467], [9.435974, 4.876024, 5.791715], [2.546246, 0.360535, 6.097169], [8.158968, 8.356511, 5.107517], [2.156814, 3.042088, 5.395417], [3.629137, 0.066716, 15.146624], [5.850896, 6.062488, 14.877026], [3.149922, 2.760489, 16.128333], [5.649596, -1.589368, 15.582183], [3.32334, 5.640864, 16.480309], [5.640126, 1.221981, 16.38079], [3.283086, -2.08747, 17.209001], [5.550236, 4.097696, 16.885612], [3.291898, 0.706011, 18.005849], [5.676122, -3.711913, 17.63335], [3.309663, 3.674293, 18.716245], [5.609573, -0.907774, 18.373571], [3.329353, -4.111654, 19.319894], [5.593738, 2.008382, 19.069476], [5.835184, 3.651305, 0.434967], [8.088581, 9.802192, 0.396275], [5.819297, 6.564134, 1.160447], [8.202954, 2.050673, 1.021048], [5.745212, 9.363388, 1.94269], [8.12187, 4.930212, 1.581201], [5.922467, 1.598707, 2.636936], [8.089457, 7.737975, 2.407198], [5.786976, 4.475711, 3.1171], [8.028703, 0.030506, 3.178065], [5.67979, 7.219261, 4.027767], [8.413619, 2.832297, 3.691774], [5.530123, -0.434369, 4.647356], [7.764993, 5.68004, 4.396888], [4.507529, 2.638452, 14.082052], [7.73417, -2.645968, 14.407715], [3.938003, 5.31698, 13.603969], [6.383844, 0.706527, 13.712791], [4.794922, -2.447922, 12.803002], [6.692122, 3.75224, 13.097002], [4.357638, 0.40898, 12.126895], [6.734907, 6.434338, 12.089334], [4.540709, 3.289942, 11.297684], [6.887733, -1.29239, 11.706268], [4.397452, 6.028436, 10.603353], [6.762176, 1.628213, 11.005868], [4.518518, -1.679674, 10.107485], [6.8499, 4.473221, 10.072378], [4.479015, 1.226489, 9.336622], [6.708023, 7.316774, 9.42294], [4.576744, 4.02347, 8.454885], [6.844728, -0.424393, 8.99284], [4.371244, 6.887862, 7.79302], [6.848367, 2.359907, 8.141592], [4.538476, -0.826607, 7.404447], [6.910594, 5.290193, 7.312595], [4.624723, 1.905729, 6.408545], [6.49501, 8.102798, 6.750911], [4.79393, 4.869685, 5.796956], [7.164491, 0.368805, 6.127831], [3.539906, 8.358514, 5.083306], [6.779044, 3.0423, 5.40935], [8.810673, 2.244185, 13.528396]]}}, {"cell": "clean (10-11) twin boundary", "k_mesh": [4, 6, 1], "energy_eV": -210366.14538684112, "stress_GPa": [[1.9174, 0.0083, -0.1148], [0.0083, -0.379, 0.297], [-0.1148, 0.297, -0.4918]], "total_site_moment_bohr_magnetons": 0.0, "start_made_by": "relaxation in the learned potential PET-MAD", "start_angstrom": {"symbols": ["Ti", "Ti", "Ti", "Ti", "Ti", "Ti", "Ti", "Ti", "Ti", "Ti", "Ti", "Ti", "Ti", "Ti", "Ti", "Ti", "Ti", "Ti", "Ti", "Ti", "Ti", "Ti", "Ti", "Ti", "Ti", "Ti", "Ti", "Ti", "Ti", "Ti", "Ti", "Ti", "Ti", "Ti", "Ti", "Ti", "Ti", "Ti", "Ti", "Ti", "Ti", "Ti", "Ti", "Ti", "Ti", "Ti", "Ti", "Ti", "Ti", "Ti", "Ti", "Ti", "Ti", "Ti", "Ti", "Ti", "Ti", "Ti", "Ti", "Ti", "Ti", "Ti", "Ti", "Ti", "Ti", "Ti", "Ti", "Ti", "Ti", "Ti", "Ti", "Ti", "Ti", "Ti", "Ti", "Ti", "Ti", "Ti", "Ti", "Ti", "Ti", "Ti", "Ti", "Ti"], "cell": [[8.8053, -0.0, 0.0], [-1.46755, 5.287906, 0.0], [-0.073378, 0.969449, 31.313173]], "positions": [[3.486124, 5.436102, 23.640529], [3.490704, 1.723911, 25.576501], [2.013436, 4.234139, 25.853377], [0.542851, 2.951038, 27.968863], [3.483304, 5.728514, 27.950425], [2.016021, 4.259084, 30.094539], [0.551189, 1.717879, 30.318815], [3.560421, 4.540173, 1.024664], [2.095589, 1.998968, 1.24894], [0.628306, 0.529538, 3.393053], [3.568759, 3.307015, 3.374616], [2.098174, 2.023913, 5.490102], [3.556006, 4.534141, 5.766978], [0.625486, 0.82195, 7.702949], [2.029194, 2.969499, 23.308551], [0.556047, 1.35005, 21.420337], [3.504996, 4.187497, 21.060325], [2.030999, 2.549173, 19.199311], [2.048123, 5.394744, 18.825165], [3.50841, 3.748591, 16.974285], [2.059592, 1.309107, 16.595718], [2.052018, 4.948945, 14.74776], [0.6032, 2.509461, 14.369194], [2.063487, 0.863308, 12.518314], [2.080611, 3.708879, 12.144168], [0.606614, 2.070555, 10.283154], [3.555563, 4.908002, 9.923141], [2.082416, 3.288553, 8.034928], [6.421224, 5.436102, 23.640529], [6.425804, 1.723911, 25.576501], [4.948536, 4.234139, 25.853377], [3.477951, 2.951038, 27.968863], [6.418404, 5.728514, 27.950425], [4.951121, 4.259084, 30.094539], [3.486289, 1.717879, 30.318815], [6.495521, 4.540173, 1.024664], [5.030689, 1.998968, 1.24894], [3.563406, 0.529538, 3.393053], [6.503859, 3.307015, 3.374616], [5.033274, 2.023913, 5.490102], [6.491106, 4.534141, 5.766978], [3.560586, 0.82195, 7.702949], [4.964294, 2.969499, 23.308551], [3.491147, 1.35005, 21.420337], [6.440096, 4.187497, 21.060325], [4.966099, 2.549173, 19.199311], [4.983223, 5.394744, 18.825165], [6.44351, 3.748591, 16.974285], [4.994692, 1.309107, 16.595718], [4.987118, 4.948945, 14.74776], [3.5383, 2.509461, 14.369194], [4.998587, 0.863308, 12.518314], [5.015711, 3.708879, 12.144168], [3.541714, 2.070555, 10.283154], [6.490663, 4.908002, 9.923141], [5.017516, 3.288553, 8.034928], [0.551024, 5.436102, 23.640529], [0.555604, 1.723911, 25.576501], [-0.921664, 4.234139, 25.853377], [6.413051, 2.951038, 27.968863], [0.548204, 5.728514, 27.950425], [-0.919079, 4.259084, 30.094539], [6.421389, 1.717879, 30.318815], [0.625321, 4.540173, 1.024664], [7.965789, 1.998968, 1.24894], [6.498506, 0.529538, 3.393053], [0.633659, 3.307015, 3.374616], [7.968374, 2.023913, 5.490102], [0.620906, 4.534141, 5.766978], [6.495686, 0.82195, 7.702949], [7.899394, 2.969499, 23.308551], [6.426247, 1.35005, 21.420337], [0.569896, 4.187497, 21.060325], [7.901199, 2.549173, 19.199311], [-0.886977, 5.394744, 18.825165], [0.57331, 3.748591, 16.974285], [7.929792, 1.309107, 16.595718], [-0.883082, 4.948945, 14.74776], [6.4734, 2.509461, 14.369194], [7.933687, 0.863308, 12.518314], [-0.854489, 3.708879, 12.144168], [6.476814, 2.070555, 10.283154], [0.620463, 4.908002, 9.923141], [-0.852684, 3.288553, 8.034928]]}, "relaxed_by_dft_angstrom": {"symbols": ["Ti", "Ti", "Ti", "Ti", "Ti", "Ti", "Ti", "Ti", "Ti", "Ti", "Ti", "Ti", "Ti", "Ti", "Ti", "Ti", "Ti", "Ti", "Ti", "Ti", "Ti", "Ti", "Ti", "Ti", "Ti", "Ti", "Ti", "Ti", "Ti", "Ti", "Ti", "Ti", "Ti", "Ti", "Ti", "Ti", "Ti", "Ti", "Ti", "Ti", "Ti", "Ti", "Ti", "Ti", "Ti", "Ti", "Ti", "Ti", "Ti", "Ti", "Ti", "Ti", "Ti", "Ti", "Ti", "Ti", "Ti", "Ti", "Ti", "Ti", "Ti", "Ti", "Ti", "Ti", "Ti", "Ti", "Ti", "Ti", "Ti", "Ti", "Ti", "Ti", "Ti", "Ti", "Ti", "Ti", "Ti", "Ti", "Ti", "Ti", "Ti", "Ti", "Ti", "Ti"], "cell": [[8.8053, 0.0, 0.0], [-1.46755, 5.287906, 0.0], [-0.073378, 0.969449, 31.313173]], "positions": [[3.495286, 5.414456, 23.63594], [3.494652, 1.707471, 25.536297], [2.023453, 4.215751, 25.852533], [0.554068, 2.956346, 27.962268], [3.489871, 5.748814, 27.931642], [2.02027, 4.261156, 30.074581], [0.552258, 1.728696, 30.354635], [3.559352, 4.529356, 0.988843], [2.09134, 1.996896, 1.268897], [0.621739, 0.509238, 3.411836], [3.557542, 3.301706, 3.381211], [2.088157, 2.042301, 5.490946], [3.552058, 4.550581, 5.807181], [0.616324, 0.843596, 7.707539], [2.031868, 2.946477, 23.2965], [0.565775, 1.336462, 21.414758], [3.506016, 4.17412, 21.056302], [2.039961, 2.541914, 19.194436], [2.046486, 5.387071, 18.822816], [3.515363, 3.746804, 16.9704], [2.055124, 1.305577, 16.597514], [2.056486, 4.952475, 14.745965], [0.596247, 2.511248, 14.373079], [2.065124, 0.870981, 12.520663], [2.071649, 3.716138, 12.149042], [0.605594, 2.083932, 10.287177], [3.545835, 4.92159, 9.92872], [2.079742, 3.311575, 8.046978], [6.430386, 5.414456, 23.63594], [6.429752, 1.707471, 25.536297], [4.958553, 4.215751, 25.852533], [3.489168, 2.956346, 27.962268], [6.424971, 5.748814, 27.931642], [4.95537, 4.261156, 30.074581], [3.487358, 1.728696, 30.354635], [6.494452, 4.529356, 0.988843], [5.02644, 1.996896, 1.268897], [3.556839, 0.509238, 3.411836], [6.492642, 3.301706, 3.381211], [5.023257, 2.042301, 5.490946], [6.487158, 4.550581, 5.807181], [3.551424, 0.843596, 7.707539], [4.966968, 2.946477, 23.2965], [3.500875, 1.336462, 21.414758], [6.441116, 4.17412, 21.056302], [4.975061, 2.541914, 19.194436], [4.981586, 5.387071, 18.822816], [6.450463, 3.746804, 16.9704], [4.990224, 1.305577, 16.597514], [4.991586, 4.952475, 14.745965], [3.531347, 2.511248, 14.373079], [5.000224, 0.870981, 12.520663], [5.006749, 3.716138, 12.149042], [3.540694, 2.083932, 10.287177], [6.480935, 4.92159, 9.92872], [5.014842, 3.311575, 8.046978], [0.560186, 5.414456, 23.63594], [0.559552, 1.707471, 25.536297], [-0.911647, 4.215751, 25.852533], [6.424268, 2.956346, 27.962268], [0.554771, 5.748814, 27.931642], [-0.91483, 4.261156, 30.074581], [6.422458, 1.728696, 30.354635], [0.624252, 4.529356, 0.988843], [7.96154, 1.996896, 1.268897], [6.491939, 0.509238, 3.411836], [0.622442, 3.301706, 3.381211], [7.958357, 2.042301, 5.490946], [0.616958, 4.550581, 5.807181], [6.486524, 0.843596, 7.707539], [7.902068, 2.946477, 23.2965], [6.435975, 1.336462, 21.414758], [0.570916, 4.17412, 21.056302], [7.910161, 2.541914, 19.194436], [-0.888614, 5.387071, 18.822816], [0.580263, 3.746804, 16.9704], [7.925324, 1.305577, 16.597514], [-0.878614, 4.952475, 14.745965], [6.466447, 2.511248, 14.373079], [7.935324, 0.870981, 12.520663], [-0.863451, 3.716138, 12.149042], [6.475794, 2.083932, 10.287177], [0.610735, 4.92159, 9.92872], [-0.855358, 3.311575, 8.046978]]}}, {"cell": "(10-11) twin boundary with one Ru", "site": "in place of one Ti, 0.6 Å from site 2, with like sites only 2.94 Å apart, 8 neighbours at 2.57–2.70 Å and the next at 3.29", "energy_from_the_grain_eV": -0.828, "k_mesh": [4, 6, 1], "energy_eV": -213753.78004532415, "stress_GPa": [[2.2018, -0.2229, -0.1242], [-0.2229, 0.0571, 0.3388], [-0.1242, 0.3388, 0.0131]], "total_site_moment_bohr_magnetons": 0.0, "start_made_by": "relaxation in the learned potential PET-MAD", "start_angstrom": {"symbols": ["Ti", "Ti", "Ti", "Ti", "Ti", "Ti", "Ti", "Ti", "Ti", "Ti", "Ti", "Ti", "Ti", "Ti", "Ti", "Ti", "Ti", "Ti", "Ti", "Ti", "Ti", "Ti", "Ti", "Ti", "Ti", "Ti", "Ti", "Ti", "Ti", "Ti", "Ti", "Ti", "Ti", "Ti", "Ti", "Ti", "Ti", "Ti", "Ti", "Ti", "Ti", "Ti", "Ti", "Ti", "Ti", "Ti", "Ti", "Ti", "Ti", "Ti", "Ti", "Ti", "Ti", "Ti", "Ti", "Ti", "Ti", "Ti", "Ti", "Ti", "Ti", "Ti", "Ti", "Ti", "Ti", "Ti", "Ru", "Ti", "Ti", "Ti", "Ti", "Ti", "Ti", "Ti", "Ti", "Ti", "Ti", "Ti", "Ti", "Ti", "Ti", "Ti", "Ti", "Ti"], "cell": [[8.8053, 0.0, 0.0], [-1.46755, 5.287906, 0.0], [-0.073378, 0.969449, 31.313173]], "positions": [[3.470559, 5.415285, 23.649781], [3.481084, 1.704748, 25.573056], [2.008183, 4.210646, 25.879426], [0.530057, 2.955806, 28.007054], [3.471684, 5.747338, 27.995761], [1.972313, 4.256278, 30.127425], [0.545544, 1.724675, 30.409482], [3.530012, 4.554413, 1.002633], [2.170346, 2.021107, 1.318814], [0.583008, 0.703379, 3.409632], [3.913996, 3.326311, 3.38784], [2.168774, 2.068396, 5.457207], [3.520145, 4.568782, 5.799417], [0.615278, 0.828883, 7.671636], [2.009696, 2.943926, 23.319667], [0.544203, 1.33639, 21.42606], [3.482492, 4.17241, 21.068402], [2.016705, 2.542554, 19.197162], [2.021324, 5.384773, 18.829298], [3.491506, 3.747035, 16.965916], [2.029703, 1.302349, 16.596194], [2.033543, 4.952432, 14.73297], [0.56917, 2.508248, 14.366587], [2.038942, 0.871733, 12.506256], [2.045095, 3.710773, 12.134008], [0.578665, 2.082344, 10.254708], [3.51494, 4.91797, 9.883765], [2.017972, 3.309232, 7.998353], [6.410081, 5.414009, 23.654288], [6.403418, 1.707294, 25.554426], [4.931924, 4.218963, 25.874724], [3.464782, 2.959661, 28.003677], [6.400164, 5.745813, 27.970391], [4.939976, 4.239753, 30.139383], [3.426322, 1.730793, 30.405925], [6.435992, 4.517727, 1.071919], [5.058295, 2.022111, 1.352772], [3.55979, 0.502957, 3.421686], [7.462538, 3.270478, 3.402144], [5.068232, 2.066623, 5.435062], [6.443018, 4.530642, 5.752472], [3.49379, 0.842345, 7.665408], [4.941857, 2.944999, 23.317361], [3.477484, 1.337295, 21.424374], [6.41714, 4.173023, 21.069127], [4.952447, 2.54238, 19.1973], [4.95739, 5.385077, 18.829336], [6.426337, 3.746595, 16.96441], [4.964702, 1.302832, 16.597139], [4.965167, 4.952181, 14.731779], [3.506215, 2.50731, 14.365468], [4.969554, 0.869955, 12.491124], [4.974538, 3.715091, 12.131282], [3.512674, 2.085172, 10.248395], [6.447967, 4.914066, 9.903954], [4.985203, 3.296669, 7.998314], [0.538987, 5.414911, 23.661323], [0.533636, 1.706464, 25.568475], [-0.935901, 4.213206, 25.877812], [6.397015, 2.959401, 27.981357], [0.538719, 5.745869, 27.956229], [-0.929339, 4.276333, 30.104688], [6.415541, 1.716111, 30.352793], [0.521923, 4.497399, 1.178656], [7.933763, 1.969554, 1.203355], [6.548177, 0.532657, 3.439561], [1.2933, 3.292942, 3.394726], [7.950742, 2.012624, 5.56924], [0.509523, 4.531718, 5.62548], [6.473864, 0.838473, 7.698536], [7.881603, 2.944753, 23.317071], [6.413699, 1.337909, 21.426117], [0.548138, 4.172193, 21.072962], [7.887544, 2.542274, 19.197902], [-0.912783, 5.38489, 18.829075], [0.556962, 3.746567, 16.966306], [7.898993, 1.302911, 16.595455], [-0.903899, 4.951062, 14.734482], [6.437514, 2.50765, 14.3606], [7.913225, 0.869149, 12.502477], [-0.889701, 3.710259, 12.133404], [6.445834, 2.080515, 10.268837], [0.58793, 4.915434, 9.920043], [-0.873327, 3.320334, 8.028673]]}, "relaxed_by_dft_angstrom": {"symbols": ["Ti", "Ti", "Ti", "Ti", "Ti", "Ti", "Ti", "Ti", "Ti", "Ti", "Ti", "Ti", "Ti", "Ti", "Ti", "Ti", "Ti", "Ti", "Ti", "Ti", "Ti", "Ti", "Ti", "Ti", "Ti", "Ti", "Ti", "Ti", "Ti", "Ti", "Ti", "Ti", "Ti", "Ti", "Ti", "Ti", "Ti", "Ti", "Ti", "Ti", "Ti", "Ti", "Ti", "Ti", "Ti", "Ti", "Ti", "Ti", "Ti", "Ti", "Ti", "Ti", "Ti", "Ti", "Ti", "Ti", "Ti", "Ti", "Ti", "Ti", "Ti", "Ti", "Ti", "Ti", "Ti", "Ti", "Ru", "Ti", "Ti", "Ti", "Ti", "Ti", "Ti", "Ti", "Ti", "Ti", "Ti", "Ti", "Ti", "Ti", "Ti", "Ti", "Ti", "Ti"], "cell": [[8.8053, 0.0, 0.0], [-1.46755, 5.287906, 0.0], [-0.073378, 0.969449, 31.313173]], "positions": [[3.468019, 5.408971, 23.651307], [3.476201, 1.703209, 25.56577], [2.001255, 4.208509, 25.876763], [0.525406, 2.948627, 27.999233], [3.463586, 5.743234, 27.983106], [1.95292, 4.260815, 30.123798], [0.569771, 1.712861, 30.387866], [3.528499, 4.560583, 0.998971], [2.215393, 2.019723, 1.298579], [0.613739, 0.764567, 3.400202], [3.834092, 3.347156, 3.380148], [2.21799, 2.065426, 5.463833], [3.526836, 4.592468, 5.797179], [0.634141, 0.839391, 7.685275], [2.010912, 2.935905, 23.316347], [0.542314, 1.327656, 21.426836], [3.482628, 4.164125, 21.069444], [2.015373, 2.534633, 19.199567], [2.02116, 5.378758, 18.832529], [3.48733, 3.741396, 16.970736], [2.02633, 1.298223, 16.597522], [2.031349, 4.951605, 14.73725], [0.564156, 2.509065, 14.373592], [2.03548, 0.875177, 12.517145], [2.038395, 3.709316, 12.139487], [0.56885, 2.082865, 10.264487], [3.522977, 4.925591, 9.887368], [2.014082, 3.317895, 8.010933], [6.408079, 5.408269, 23.653651], [6.40385, 1.704868, 25.553996], [4.928401, 4.21491, 25.875695], [3.45045, 2.954093, 28.000824], [6.387555, 5.747101, 27.972008], [4.913019, 4.231759, 30.133214], [3.449023, 1.721418, 30.39989], [6.434849, 4.502347, 1.029415], [5.116375, 2.024051, 1.352997], [3.583574, 0.52055, 3.407562], [7.367022, 3.280532, 3.390642], [5.113896, 2.083255, 5.412016], [6.446278, 4.525907, 5.786854], [3.506972, 0.83108, 7.671837], [4.94217, 2.939958, 23.31648], [3.477691, 1.327715, 21.426499], [6.417772, 4.16448, 21.070463], [4.952455, 2.534861, 19.201137], [4.956598, 5.377339, 18.831058], [6.424148, 3.742085, 16.965415], [4.96131, 1.299204, 16.603744], [4.961281, 4.952249, 14.740725], [3.505376, 2.507723, 14.372091], [4.95803, 0.869915, 12.493213], [4.971497, 3.717419, 12.144352], [3.505237, 2.096074, 10.251061], [6.436987, 4.921151, 9.909849], [4.967867, 3.294875, 7.99767], [0.536306, 5.405934, 23.66037], [0.532967, 1.708514, 25.561175], [-0.944513, 4.215876, 25.882789], [6.383692, 2.95742, 27.981004], [0.532591, 5.740519, 27.954093], [-0.945095, 4.266007, 30.079525], [6.424477, 1.718903, 30.350829], [0.516104, 4.519189, 1.163205], [7.986072, 1.951668, 1.192343], [6.589857, 0.523655, 3.417026], [1.266147, 3.298897, 3.390702], [7.987573, 1.996619, 5.571955], [0.505086, 4.547015, 5.641794], [6.491274, 0.850617, 7.71517], [7.880215, 2.93899, 23.318514], [6.41255, 1.32842, 21.428066], [0.547574, 4.163906, 21.072033], [7.885231, 2.533989, 19.20045], [-0.914604, 5.377498, 18.831714], [0.555651, 3.742814, 16.971117], [7.898321, 1.300327, 16.599725], [-0.911475, 4.949184, 14.737881], [6.431848, 2.505447, 14.36155], [7.907885, 0.875714, 12.504311], [-0.890229, 3.717272, 12.134925], [6.435991, 2.092111, 10.27935], [0.594755, 4.922697, 9.935154], [-0.87958, 3.331453, 8.051377]]}}, {"cell": "(10-11) twin boundary with one Ru", "site": "in place of one Ti, 0.4 Å from site 5, with like sites only 2.82 Å apart, 8 neighbours at 2.54–2.88 Å and the next at 3.13", "energy_from_the_grain_eV": -0.417, "k_mesh": [4, 6, 1], "energy_eV": -213753.36971079046, "stress_GPa": [[1.9618, -0.4342, -0.9816], [-0.4342, 0.5394, 0.1325], [-0.9816, 0.1325, 0.0027]], "total_site_moment_bohr_magnetons": 0.0, "start_made_by": "relaxation in the learned potential PET-MAD", "start_angstrom": {"symbols": ["Ti", "Ti", "Ti", "Ti", "Ti", "Ru", "Ti", "Ti", "Ti", "Ti", "Ti", "Ti", "Ti", "Ti", "Ti", "Ti", "Ti", "Ti", "Ti", "Ti", "Ti", "Ti", "Ti", "Ti", "Ti", "Ti", "Ti", "Ti", "Ti", "Ti", "Ti", "Ti", "Ti", "Ti", "Ti", "Ti", "Ti", "Ti", "Ti", "Ti", "Ti", "Ti", "Ti", "Ti", "Ti", "Ti", "Ti", "Ti", "Ti", "Ti", "Ti", "Ti", "Ti", "Ti", "Ti", "Ti", "Ti", "Ti", "Ti", "Ti", "Ti", "Ti", "Ti", "Ti", "Ti", "Ti", "Ti", "Ti", "Ti", "Ti", "Ti", "Ti", "Ti", "Ti", "Ti", "Ti", "Ti", "Ti", "Ti", "Ti", "Ti", "Ti", "Ti", "Ti"], "cell": [[8.8053, 0.0, 0.0], [-1.46755, 5.287906, 0.0], [-0.073378, 0.969449, 31.313173]], "positions": [[3.273271, 5.389787, 23.761557], [3.151124, 1.693696, 25.599986], [1.6537, 4.169685, 25.839808], [0.069476, 2.693499, 27.827443], [3.212496, 5.845596, 27.622133], [1.609488, 4.324765, 30.159228], [0.8395, 1.841555, 30.311968], [3.787086, 4.620946, 1.094513], [2.480729, 2.081293, 1.072725], [0.917525, 0.560497, 3.378899], [3.803774, 3.326245, 3.379994], [2.316255, 2.087538, 5.494182], [3.773683, 4.583772, 5.806773], [0.814049, 0.867825, 7.698913], [1.921126, 2.908897, 23.272635], [0.383033, 1.304594, 21.475837], [3.404153, 4.152825, 21.103904], [1.939431, 2.510619, 19.228375], [2.004398, 5.363197, 18.832528], [3.46522, 3.728216, 16.982644], [2.055789, 1.292819, 16.615166], [2.06051, 4.947301, 14.75956], [0.65588, 2.508666, 14.386264], [2.125397, 0.877395, 12.526975], [2.181564, 3.723007, 12.152361], [0.717196, 2.100899, 10.282225], [3.703045, 4.938673, 9.926467], [2.240189, 3.338052, 8.046476], [6.177021, 5.356043, 23.659148], [6.355232, 1.65656, 25.615288], [4.678969, 4.064442, 25.938536], [2.758004, 3.116779, 28.190713], [6.017004, 5.694016, 28.009835], [4.418435, 4.392404, 30.093006], [3.832178, 1.536266, 30.264684], [6.760832, 4.528505, 0.977741], [5.288455, 2.094606, 1.222354], [3.790705, 0.566093, 3.403386], [6.755508, 3.364095, 3.369578], [5.266024, 2.070921, 5.475193], [6.689433, 4.587758, 5.798271], [3.7441, 0.870483, 7.697614], [4.79493, 2.918091, 23.303112], [3.343588, 1.292667, 21.432694], [6.344999, 4.139815, 21.073024], [4.861871, 2.51941, 19.222356], [4.921698, 5.363931, 18.842266], [6.398407, 3.731192, 16.988769], [4.996579, 1.292593, 16.612981], [4.995552, 4.94722, 14.755341], [3.589556, 2.507719, 14.379829], [5.060893, 0.876046, 12.525086], [5.117661, 3.723772, 12.151718], [3.658477, 2.100324, 10.284974], [6.640114, 4.935696, 9.925435], [5.178231, 3.338325, 8.035965], [0.37111, 5.339204, 23.612718], [0.371245, 1.682854, 25.342026], [-1.25754, 4.245493, 26.035484], [5.902897, 2.898141, 28.142942], [0.473785, 5.603422, 28.030758], [-1.186231, 4.280484, 29.999961], [6.719957, 1.736765, 30.556805], [0.811065, 4.55013, 0.903398], [8.296415, 2.04478, 1.218062], [6.747689, 0.568654, 3.356371], [0.907344, 3.343952, 3.328279], [8.189367, 2.080863, 5.456858], [0.824163, 4.589875, 5.764592], [6.684222, 0.874437, 7.706972], [7.700487, 2.922772, 23.34907], [6.278349, 1.295087, 21.450425], [0.44677, 4.144203, 21.041717], [7.798521, 2.511794, 19.207928], [-0.944579, 5.366842, 18.847102], [0.526002, 3.730743, 16.99564], [7.928212, 1.292087, 16.607711], [-0.872943, 4.947013, 14.758758], [6.523578, 2.508181, 14.382346], [7.997931, 0.876791, 12.525463], [-0.752349, 3.722589, 12.156322], [6.594822, 2.099793, 10.287577], [0.764086, 4.940253, 9.929862], [-0.683444, 3.338994, 8.024379]]}, "relaxed_by_dft_angstrom": {"symbols": ["Ti", "Ti", "Ti", "Ti", "Ti", "Ru", "Ti", "Ti", "Ti", "Ti", "Ti", "Ti", "Ti", "Ti", "Ti", "Ti", "Ti", "Ti", "Ti", "Ti", "Ti", "Ti", "Ti", "Ti", "Ti", "Ti", "Ti", "Ti", "Ti", "Ti", "Ti", "Ti", "Ti", "Ti", "Ti", "Ti", "Ti", "Ti", "Ti", "Ti", "Ti", "Ti", "Ti", "Ti", "Ti", "Ti", "Ti", "Ti", "Ti", "Ti", "Ti", "Ti", "Ti", "Ti", "Ti", "Ti", "Ti", "Ti", "Ti", "Ti", "Ti", "Ti", "Ti", "Ti", "Ti", "Ti", "Ti", "Ti", "Ti", "Ti", "Ti", "Ti", "Ti", "Ti", "Ti", "Ti", "Ti", "Ti", "Ti", "Ti", "Ti", "Ti", "Ti", "Ti"], "cell": [[8.8053, 0.0, 0.0], [-1.46755, 5.287906, 0.0], [-0.073378, 0.969449, 31.313173]], "positions": [[3.275323, 5.398893, 23.762562], [3.196031, 1.704295, 25.651535], [1.665961, 4.174817, 25.842097], [0.189284, 2.741121, 27.876394], [3.2426, 5.759522, 27.688428], [1.624323, 4.306183, 30.178555], [0.806342, 1.833382, 30.313383], [3.747566, 4.658247, 1.092324], [2.493035, 2.063397, 1.06969], [0.881896, 0.56655, 3.367242], [3.792984, 3.341078, 3.382177], [2.307383, 2.092171, 5.490753], [3.741611, 4.586122, 5.802551], [0.801995, 0.867372, 7.695899], [1.949578, 2.896498, 23.305586], [0.401365, 1.315628, 21.488547], [3.39467, 4.156154, 21.12066], [1.964072, 2.506682, 19.212032], [2.019705, 5.355043, 18.830964], [3.470414, 3.728567, 16.966131], [2.042442, 1.291023, 16.608628], [2.05962, 4.951589, 14.752976], [0.642104, 2.510532, 14.388895], [2.109356, 0.883254, 12.52104], [2.159039, 3.72505, 12.150149], [0.698041, 2.104274, 10.273797], [3.684802, 4.942491, 9.918369], [2.211887, 3.346481, 8.040786], [6.184565, 5.366523, 23.644697], [6.333386, 1.646468, 25.620204], [4.728126, 4.0738, 25.866743], [2.896452, 3.052517, 28.217638], [6.073332, 5.708808, 27.996351], [4.507728, 4.381901, 30.131805], [3.794942, 1.48099, 30.257261], [6.697774, 4.551034, 0.987801], [5.289709, 2.113687, 1.30695], [3.764057, 0.563892, 3.411098], [6.775658, 3.364002, 3.374292], [5.25284, 2.074705, 5.458044], [6.6697, 4.582685, 5.795101], [3.723393, 0.874658, 7.692792], [4.815827, 2.91327, 23.267036], [3.350314, 1.297559, 21.410112], [6.378927, 4.131222, 21.075086], [4.870584, 2.528017, 19.231083], [4.920026, 5.361616, 18.830872], [6.410416, 3.731984, 16.983033], [4.988702, 1.293414, 16.622747], [4.9874, 4.953486, 14.75113], [3.578881, 2.507704, 14.374332], [5.046228, 0.880461, 12.511191], [5.099264, 3.727374, 12.152966], [3.638914, 2.108235, 10.278577], [6.615721, 4.939328, 9.921512], [5.154873, 3.33943, 8.02436], [0.409264, 5.327557, 23.605759], [0.396968, 1.663532, 25.403197], [-1.224342, 4.195149, 26.030147], [5.933195, 2.926231, 28.099482], [0.462368, 5.620707, 28.027005], [-1.185775, 4.298717, 29.99557], [6.66442, 1.77162, 30.496355], [0.759528, 4.530513, 0.906167], [8.266774, 2.043895, 1.214122], [6.735382, 0.561247, 3.37464], [0.903954, 3.351457, 3.327692], [8.184966, 2.076884, 5.461981], [0.796429, 4.59022, 5.759771], [6.668415, 0.876766, 7.702147], [7.70547, 2.935357, 23.378744], [6.316956, 1.279051, 21.427736], [0.463906, 4.138943, 21.02924], [7.811865, 2.51232, 19.190136], [-0.946658, 5.367489, 18.86495], [0.526108, 3.738395, 16.993686], [7.930325, 1.289276, 16.602017], [-0.877782, 4.948077, 14.742642], [6.503655, 2.50882, 14.380642], [7.985025, 0.882654, 12.518164], [-0.770672, 3.724919, 12.148835], [6.570462, 2.105562, 10.281289], [0.746529, 4.944405, 9.931693], [-0.703431, 3.338878, 8.027184]]}}, {"cell": "(10-11) twin boundary with one Ru", "site": "in place of one Ti, 0.5 Å from site 6, with like sites only 2.94 Å apart, 8 neighbours at 2.50–2.89 Å and the next at 3.17", "energy_from_the_grain_eV": -0.395, "k_mesh": [4, 6, 1], "energy_eV": -213753.35385303982, "stress_GPa": [[1.8099, -0.3567, 0.379], [-0.3567, 0.901, 0.4949], [0.379, 0.4949, -0.2501]], "total_site_moment_bohr_magnetons": 0.0, "start_made_by": "relaxation in the learned potential PET-MAD", "start_angstrom": {"symbols": ["Ti", "Ti", "Ti", "Ti", "Ti", "Ti", "Ti", "Ti", "Ti", "Ti", "Ti", "Ti", "Ti", "Ti", "Ti", "Ti", "Ti", "Ti", "Ti", "Ti", "Ti", "Ti", "Ti", "Ti", "Ti", "Ti", "Ti", "Ti", "Ti", "Ti", "Ti", "Ti", "Ti", "Ti", "Ti", "Ti", "Ti", "Ti", "Ti", "Ti", "Ti", "Ti", "Ti", "Ti", "Ti", "Ti", "Ti", "Ti", "Ti", "Ti", "Ti", "Ti", "Ti", "Ti", "Ti", "Ti", "Ti", "Ti", "Ti", "Ti", "Ti", "Ti", "Ti", "Ti", "Ti", "Ti", "Ti", "Ru", "Ti", "Ti", "Ti", "Ti", "Ti", "Ti", "Ti", "Ti", "Ti", "Ti", "Ti", "Ti", "Ti", "Ti", "Ti", "Ti"], "cell": [[8.8053, 0.0, 0.0], [-1.46755, 5.287906, 0.0], [-0.073378, 0.969449, 31.313173]], "positions": [[3.494142, 5.396326, 23.674871], [3.431787, 1.729016, 25.497558], [1.98398, 4.235264, 25.812942], [0.561122, 3.008506, 27.908785], [3.423311, 5.799798, 27.823881], [2.147653, 4.167312, 30.266962], [0.514717, 1.777988, 30.213397], [3.490227, 4.64374, 1.133932], [2.534908, 1.992799, 1.668989], [0.71799, 0.707401, 3.524042], [4.302587, 3.377444, 3.535405], [2.419335, 2.114793, 5.36257], [3.412031, 4.505534, 6.059772], [0.53172, 0.848282, 7.622255], [1.986051, 2.941685, 23.267497], [0.513602, 1.31517, 21.411334], [3.449211, 4.153574, 21.065571], [1.980733, 2.510816, 19.202023], [1.959918, 5.358056, 18.825294], [3.418891, 3.713212, 16.956185], [1.937606, 1.269442, 16.600303], [1.924608, 4.916714, 14.718399], [0.453041, 2.466805, 14.381212], [1.892883, 0.836829, 12.474755], [1.879579, 3.678079, 12.107569], [0.376651, 2.053764, 10.203786], [3.345273, 4.87707, 9.891051], [1.813687, 3.293503, 7.97907], [6.404857, 5.389524, 23.670841], [6.440585, 1.700292, 25.575623], [4.972237, 4.166504, 25.92631], [3.435735, 3.012983, 27.957686], [6.520959, 5.712706, 27.885125], [4.948691, 4.40979, 29.87262], [3.806725, 1.761408, 30.274861], [6.875278, 4.496205, 1.16345], [5.158792, 2.247017, 1.147369], [4.052133, 0.545556, 3.646309], [7.314517, 3.195472, 3.698098], [5.60994, 1.965563, 5.618919], [6.204554, 4.81487, 5.646284], [3.433232, 0.876849, 7.656138], [4.939677, 2.931482, 23.318746], [3.471758, 1.312788, 21.427298], [6.378221, 4.147692, 21.070224], [4.90948, 2.513483, 19.190228], [4.888705, 5.356132, 18.822984], [6.354801, 3.71164, 16.959492], [4.864552, 1.269922, 16.585044], [4.869102, 4.911101, 14.730878], [3.372153, 2.47411, 14.349835], [4.84193, 0.824213, 12.504037], [4.819443, 3.671491, 12.120078], [3.330115, 2.029452, 10.259594], [6.343697, 4.847479, 9.959436], [4.860201, 3.236268, 8.100484], [0.53041, 5.401227, 23.605969], [0.575515, 1.704185, 25.517506], [-0.881397, 4.200303, 25.872776], [6.44644, 2.837442, 28.14238], [0.617449, 5.782911, 28.101045], [-0.984449, 4.296925, 30.095026], [6.626893, 1.772917, 30.783916], [0.715574, 4.726094, 0.688203], [8.536285, 2.061749, 1.232686], [6.739494, 0.626455, 2.973988], [1.138938, 3.633713, 3.215907], [8.422623, 2.037599, 5.611304], [0.431383, 4.523776, 5.751468], [6.398779, 0.74797, 7.853572], [7.86074, 2.924911, 23.307321], [6.394502, 1.309555, 21.423767], [0.497408, 4.153583, 21.034037], [7.838947, 2.513272, 19.188906], [-0.989633, 5.358056, 18.815535], [0.492473, 3.713233, 16.974425], [7.797926, 1.270136, 16.588947], [-0.994349, 4.914992, 14.748699], [6.309207, 2.46844, 14.356692], [7.798896, 0.826929, 12.517846], [-1.021123, 3.659572, 12.169345], [6.323481, 2.040181, 10.306814], [0.389276, 4.882761, 9.876435], [-1.176643, 3.2941, 7.826004]]}, "relaxed_by_dft_angstrom": {"symbols": ["Ti", "Ti", "Ti", "Ti", "Ti", "Ti", "Ti", "Ti", "Ti", "Ti", "Ti", "Ti", "Ti", "Ti", "Ti", "Ti", "Ti", "Ti", "Ti", "Ti", "Ti", "Ti", "Ti", "Ti", "Ti", "Ti", "Ti", "Ti", "Ti", "Ti", "Ti", "Ti", "Ti", "Ti", "Ti", "Ti", "Ti", "Ti", "Ti", "Ti", "Ti", "Ti", "Ti", "Ti", "Ti", "Ti", "Ti", "Ti", "Ti", "Ti", "Ti", "Ti", "Ti", "Ti", "Ti", "Ti", "Ti", "Ti", "Ti", "Ti", "Ti", "Ti", "Ti", "Ti", "Ti", "Ti", "Ti", "Ru", "Ti", "Ti", "Ti", "Ti", "Ti", "Ti", "Ti", "Ti", "Ti", "Ti", "Ti", "Ti", "Ti", "Ti", "Ti", "Ti"], "cell": [[8.8053, 0.0, 0.0], [-1.46755, 5.287906, 0.0], [-0.073378, 0.969449, 31.313173]], "positions": [[3.484488, 5.400501, 23.674255], [3.416831, 1.735747, 25.50257], [1.966832, 4.239354, 25.806839], [0.566644, 2.980331, 27.885124], [3.413434, 5.790011, 27.807268], [2.201114, 4.166071, 30.284102], [0.560583, 1.800928, 30.212979], [3.529158, 4.659346, 1.154406], [2.545951, 2.021158, 1.641629], [0.740794, 0.717231, 3.515454], [4.334557, 3.349259, 3.518506], [2.468335, 2.075822, 5.354693], [3.39894, 4.526807, 6.005287], [0.548335, 0.863015, 7.635725], [1.978996, 2.945476, 23.267217], [0.509517, 1.316632, 21.409941], [3.44015, 4.15203, 21.068793], [1.973802, 2.51006, 19.1998], [1.959939, 5.357321, 18.826591], [3.414898, 3.714268, 16.959178], [1.936239, 1.273159, 16.599401], [1.921191, 4.916911, 14.725591], [0.452845, 2.469326, 14.384237], [1.89371, 0.845788, 12.482426], [1.89011, 3.682567, 12.117941], [0.390417, 2.050199, 10.225732], [3.354521, 4.882284, 9.901694], [1.832051, 3.306986, 7.982527], [6.394906, 5.38595, 23.664684], [6.429074, 1.710292, 25.570406], [4.966944, 4.181406, 25.933225], [3.413111, 3.00469, 27.954935], [6.525265, 5.709126, 27.879278], [4.94527, 4.37233, 29.842793], [3.824322, 1.722823, 30.256184], [6.868437, 4.501601, 1.23067], [5.193857, 2.226099, 1.107959], [4.05377, 0.546423, 3.577439], [7.2564, 3.267149, 3.746069], [5.553673, 1.956879, 5.603242], [6.200442, 4.849808, 5.643485], [3.420549, 0.870046, 7.698598], [4.928562, 2.933137, 23.319566], [3.461993, 1.313535, 21.423788], [6.374777, 4.148346, 21.067676], [4.901968, 2.516373, 19.192026], [4.885045, 5.358458, 18.821], [6.349016, 3.712665, 16.960445], [4.8646, 1.270714, 16.588916], [4.864364, 4.92, 14.732073], [3.381233, 2.474299, 14.356518], [4.842956, 0.836252, 12.503022], [4.826, 3.673632, 12.127351], [3.330566, 2.042405, 10.271352], [6.330382, 4.859346, 9.961808], [4.847298, 3.232181, 8.10469], [0.526388, 5.399883, 23.593891], [0.574507, 1.691794, 25.513153], [-0.888664, 4.187434, 25.859174], [6.472131, 2.854974, 28.108207], [0.619561, 5.731935, 28.152859], [-1.025268, 4.307372, 30.134806], [6.666233, 1.73277, 30.692633], [0.728549, 4.671465, 0.719014], [8.534651, 2.052272, 1.238624], [6.752578, 0.666877, 3.012465], [1.061659, 3.584287, 3.244744], [8.443504, 2.035413, 5.619307], [0.43825, 4.529515, 5.746968], [6.388984, 0.742927, 7.839776], [7.857591, 2.921458, 23.297673], [6.383245, 1.307645, 21.419631], [0.493844, 4.154322, 21.028484], [7.83159, 2.513384, 19.189613], [-0.993867, 5.358332, 18.816496], [0.486149, 3.716543, 16.97706], [7.800849, 1.273963, 16.590054], [-0.996112, 4.91684, 14.750378], [6.312754, 2.47712, 14.358447], [7.791546, 0.834673, 12.52494], [-1.015332, 3.670939, 12.167132], [6.323918, 2.052573, 10.315091], [0.410036, 4.868104, 9.883383], [-1.184076, 3.304531, 7.824811]]}}, {"cell": "clean Σ7(0001) twist boundary", "k_mesh": [5, 5, 1], "energy_eV": -210364.32520815844, "stress_GPa": [[0.4088, 0.0046, 0.0438], [0.0046, 0.4026, -0.0083], [0.0438, -0.0083, -0.0734]], "total_site_moment_bohr_magnetons": 0.0, "start_made_by": "relaxation in the learned potential PET-MAD", "start_angstrom": {"symbols": ["Ti", "Ti", "Ti", "Ti", "Ti", "Ti", "Ti", "Ti", "Ti", "Ti", "Ti", "Ti", "Ti", "Ti", "Ti", "Ti", "Ti", "Ti", "Ti", "Ti", "Ti", "Ti", "Ti", "Ti", "Ti", "Ti", "Ti", "Ti", "Ti", "Ti", "Ti", "Ti", "Ti", "Ti", "Ti", "Ti", "Ti", "Ti", "Ti", "Ti", "Ti", "Ti", "Ti", "Ti", "Ti", "Ti", "Ti", "Ti", "Ti", "Ti", "Ti", "Ti", "Ti", "Ti", "Ti", "Ti", "Ti", "Ti", "Ti", "Ti", "Ti", "Ti", "Ti", "Ti", "Ti", "Ti", "Ti", "Ti", "Ti", "Ti", "Ti", "Ti", "Ti", "Ti", "Ti", "Ti", "Ti", "Ti", "Ti", "Ti", "Ti", "Ti", "Ti", "Ti"], "cell": [[7.33775, 2.541871, 0.0], [1.46755, 7.625613, 0.0], [-0.807153, 4.109358, 27.962689]], "positions": [[0.026623, 4.550749, 22.176398], [5.825414, 6.242931, 24.492771], [1.443164, 7.153359, 22.154396], [-0.039264, 6.23098, 24.472934], [2.839313, 9.519885, 22.172895], [1.373653, 8.772107, 24.494245], [2.772875, 4.527202, 22.146873], [2.87773, 11.276286, 24.491378], [4.385766, 6.988224, 22.151148], [2.867953, 6.221687, 24.470263], [5.801226, 9.612466, 22.259482], [4.328165, 8.735731, 24.47146], [7.204472, 12.22364, 22.175711], [5.783534, 11.327519, 24.471704], [-0.05712, 4.52746, 26.816563], [8.087363, 9.731562, 1.180415], [1.414667, 7.071048, 26.822029], [0.752149, 2.10999, 1.174958], [2.874695, 9.606024, 26.821847], [2.220345, 4.650887, 1.187647], [4.339095, 12.153985, 26.8162], [3.68633, 7.198532, 1.180938], [4.343913, 7.060491, 26.81604], [3.691148, 2.105037, 1.180778], [5.809898, 9.608135, 26.809331], [5.155548, 4.652999, 1.175131], [7.278094, 12.149033, 26.82202], [6.615577, 7.187975, 1.174949], [2.20483, 8.016091, 3.504207], [8.003621, 9.708273, 5.82058], [2.246709, 2.931503, 3.525274], [0.825771, 2.035382, 5.821267], [3.702078, 5.523291, 3.525518], [2.229017, 4.646557, 5.737496], [5.16229, 8.037336, 3.526715], [3.644477, 7.270799, 5.84583], [5.152513, 2.982736, 3.5056], [5.257368, 9.73182, 5.850105], [6.65659, 5.486916, 3.502733], [5.19093, 4.739137, 5.824083], [8.069507, 8.028043, 3.524044], [6.587079, 7.105664, 5.842582], [1.187914, 5.883676, 19.805427], [6.852117, 8.249996, 17.506863], [4.00826, 4.930708, 19.802612], [2.271343, 4.645324, 17.484077], [0.864103, 8.848567, 19.831449], [6.462654, 11.196822, 17.506618], [3.422934, 7.851151, 19.801925], [1.804136, 7.528878, 17.486944], [6.150036, 6.64869, 19.827175], [4.536603, 6.490963, 17.485551], [3.073543, 10.793614, 19.823926], [-0.062819, 2.831692, 17.508059], [5.809677, 9.610839, 19.71884], [4.107738, 9.386911, 17.505388], [1.18703, 5.976793, 15.156475], [6.843214, 8.282229, 12.840503], [3.912207, 4.888755, 15.156302], [2.230226, 4.648986, 12.827987], [8.110665, 11.428146, 15.162122], [6.428339, 11.178031, 12.840684], [3.492051, 7.798444, 15.161759], [1.814521, 7.558761, 12.834696], [6.215722, 6.700261, 15.162282], [4.538192, 6.460579, 12.835219], [1.601905, 3.080992, 15.156294], [-0.080422, 2.830876, 12.834856], [5.800017, 9.610037, 15.168991], [4.118037, 9.370268, 12.840676], [1.178126, 6.009026, 10.490115], [6.842329, 8.375347, 8.191551], [3.922505, 4.872112, 10.49159], [2.220566, 4.648183, 8.278138], [8.093062, 11.42733, 10.488919], [4.9567, 3.465408, 8.173052], [3.493641, 7.768059, 10.511427], [1.880207, 7.610332, 8.169803], [6.226108, 6.730145, 10.510034], [4.607309, 6.407872, 8.195053], [1.567589, 3.0622, 10.49036], [7.16614, 5.410455, 8.165529], [5.7589, 9.613698, 10.512901], [4.021983, 9.328314, 8.194366]]}, "relaxed_by_dft_angstrom": {"symbols": ["Ti", "Ti", "Ti", "Ti", "Ti", "Ti", "Ti", "Ti", "Ti", "Ti", "Ti", "Ti", "Ti", "Ti", "Ti", "Ti", "Ti", "Ti", "Ti", "Ti", "Ti", "Ti", "Ti", "Ti", "Ti", "Ti", "Ti", "Ti", "Ti", "Ti", "Ti", "Ti", "Ti", "Ti", "Ti", "Ti", "Ti", "Ti", "Ti", "Ti", "Ti", "Ti", "Ti", "Ti", "Ti", "Ti", "Ti", "Ti", "Ti", "Ti", "Ti", "Ti", "Ti", "Ti", "Ti", "Ti", "Ti", "Ti", "Ti", "Ti", "Ti", "Ti", "Ti", "Ti", "Ti", "Ti", "Ti", "Ti", "Ti", "Ti", "Ti", "Ti", "Ti", "Ti", "Ti", "Ti", "Ti", "Ti", "Ti", "Ti", "Ti", "Ti", "Ti", "Ti"], "cell": [[7.33775, 2.541871, 0.0], [1.46755, 7.625613, 0.0], [-0.807153, 4.109358, 27.962689]], "positions": [[0.007538, 4.531087, 22.194856], [5.830472, 6.239214, 24.503041], [1.451933, 7.139139, 22.212168], [-0.025719, 6.205534, 24.46635], [2.840224, 9.545436, 22.193443], [1.378052, 8.770845, 24.504069], [2.784829, 4.533236, 22.210653], [2.882158, 11.272352, 24.502992], [4.376082, 6.989799, 22.211891], [2.869798, 6.218972, 24.490351], [5.806058, 9.609981, 22.290383], [4.308313, 8.737464, 24.465899], [7.233891, 12.211301, 22.194242], [5.804477, 11.345759, 24.466899], [-0.050602, 4.526741, 26.825124], [8.080845, 9.732282, 1.171854], [1.408092, 7.073894, 26.839852], [0.749481, 2.105907, 1.159146], [2.868053, 9.599207, 26.83786], [2.221505, 4.652288, 1.194995], [4.342495, 12.149384, 26.834923], [3.684075, 7.195319, 1.170644], [4.346168, 7.063703, 26.826334], [3.687748, 2.109639, 1.162055], [5.808738, 9.606734, 26.801983], [5.16219, 4.659815, 1.159118], [7.280762, 12.153115, 26.837832], [6.622151, 7.185128, 1.157126], [2.199771, 8.019809, 3.493937], [8.022705, 9.727936, 5.802122], [2.225766, 2.913264, 3.530079], [0.796352, 2.047722, 5.802736], [3.72193, 5.521559, 3.531079], [2.224185, 4.649041, 5.706595], [5.160445, 8.040051, 3.506627], [3.654161, 7.269223, 5.785087], [5.148085, 2.986671, 3.493986], [5.245414, 9.725786, 5.786325], [6.652191, 5.488178, 3.492909], [5.190019, 4.713587, 5.803535], [8.055962, 8.053489, 3.530628], [6.578311, 7.119883, 5.78481], [1.196551, 5.907739, 19.784879], [6.871194, 8.244237, 17.512423], [3.976363, 4.930169, 19.78408], [2.26679, 4.645786, 17.474254], [0.855242, 8.858607, 19.767669], [6.449977, 11.221532, 17.511423], [3.433357, 7.825809, 19.783466], [1.798564, 7.526868, 17.47533], [6.159613, 6.646559, 19.766432], [4.530526, 6.489388, 17.475281], [3.060123, 10.783664, 19.766154], [-0.06554, 2.829856, 17.487971], [5.804268, 9.610326, 19.68794], [4.085717, 9.368309, 17.511972], [1.190667, 5.967999, 15.140462], [6.839576, 8.291023, 12.856516], [3.911244, 4.893536, 15.140491], [2.229669, 4.650717, 12.820639], [8.1058, 11.425136, 15.143399], [6.421177, 11.177827, 12.858508], [3.485732, 7.800195, 15.153199], [1.815423, 7.554941, 12.844989], [6.21482, 6.704081, 15.151989], [4.544511, 6.458828, 12.843779], [1.609066, 3.081195, 15.13847], [-0.075557, 2.833887, 12.853579], [5.800575, 9.608305, 15.176339], [4.118999, 9.365486, 12.856487], [1.159049, 6.014785, 10.484555], [6.833692, 8.351283, 8.212099], [3.944527, 4.890713, 10.485006], [2.225975, 4.648697, 8.309038], [8.095783, 11.429166, 10.509007], [4.970121, 3.475358, 8.230824], [3.499718, 7.769634, 10.521697], [1.87063, 7.612464, 8.230546], [6.23168, 6.732154, 10.521648], [4.596886, 6.433213, 8.213512], [1.580266, 3.03749, 10.485555], [7.175001, 5.400415, 8.229309], [5.763454, 9.613237, 10.522724], [4.05388, 9.328853, 8.212898]]}}, {"cell": "Σ7(0001) twist boundary with one Ru", "site": "in place of one Ti, 0.3 Å from site 3, with like sites only 2.95 Å apart, 12 neighbours at 2.47–3.30 Å and the next at 3.75", "energy_from_the_grain_eV": -0.324, "k_mesh": [5, 5, 1], "energy_eV": -213751.4594514962, "stress_GPa": [[0.7291, -0.0761, 0.0612], [-0.0761, 0.9688, -0.0519], [0.0612, -0.0519, 0.3977]], "total_site_moment_bohr_magnetons": 0.0, "start_made_by": "relaxation in the learned potential PET-MAD", "start_angstrom": {"symbols": ["Ti", "Ti", "Ti", "Ti", "Ti", "Ti", "Ti", "Ti", "Ti", "Ti", "Ti", "Ti", "Ti", "Ti", "Ti", "Ti", "Ti", "Ti", "Ti", "Ti", "Ti", "Ti", "Ti", "Ti", "Ti", "Ti", "Ti", "Ti", "Ti", "Ti", "Ti", "Ti", "Ti", "Ti", "Ti", "Ti", "Ti", "Ti", "Ti", "Ti", "Ti", "Ti", "Ti", "Ti", "Ti", "Ti", "Ti", "Ti", "Ru", "Ti", "Ti", "Ti", "Ti", "Ti", "Ti", "Ti", "Ti", "Ti", "Ti", "Ti", "Ti", "Ti", "Ti", "Ti", "Ti", "Ti", "Ti", "Ti", "Ti", "Ti", "Ti", "Ti", "Ti", "Ti", "Ti", "Ti", "Ti", "Ti", "Ti", "Ti", "Ti", "Ti", "Ti", "Ti"], "cell": [[7.33775, 2.541871, 0.0], [1.46755, 7.625613, 0.0], [-0.807153, 4.109358, 27.962689]], "positions": [[-0.129617, 4.663097, 22.207132], [5.689181, 6.362166, 24.461994], [1.307916, 7.180994, 22.266324], [-0.123509, 6.295466, 24.499422], [2.691311, 9.65963, 22.216108], [1.263821, 8.875954, 24.513992], [2.692452, 4.558018, 22.216323], [2.754286, 11.371309, 24.486783], [4.218472, 7.157117, 21.893549], [2.797009, 6.322236, 24.440504], [5.747287, 9.744139, 22.33164], [4.183865, 8.823671, 24.418179], [7.105588, 12.324174, 22.195474], [5.698109, 11.425672, 24.497054], [-0.150546, 4.592267, 26.829187], [8.003691, 9.802093, 1.170241], [1.324041, 7.158645, 26.84016], [0.675417, 2.173937, 1.159571], [2.788228, 9.684448, 26.833358], [2.139927, 4.728834, 1.191698], [4.240993, 12.245136, 26.824903], [3.611614, 7.267759, 1.165818], [4.251485, 7.151672, 26.78095], [3.615514, 2.183418, 1.151933], [5.711, 9.683387, 26.807747], [5.086414, 4.72667, 1.151568], [7.185008, 12.243214, 26.828547], [6.545784, 7.254676, 1.161694], [2.147892, 8.070618, 3.500201], [7.997055, 9.785685, 5.830088], [2.170059, 2.971602, 3.527864], [0.769089, 2.083236, 5.794135], [3.658492, 5.569897, 3.524867], [2.167122, 4.699311, 5.710196], [5.104644, 8.089551, 3.508518], [3.629486, 7.289199, 5.800351], [5.101256, 3.039009, 3.481866], [5.20269, 9.77963, 5.751922], [6.598392, 5.545612, 3.502596], [5.135702, 4.748604, 5.789895], [7.988915, 8.112161, 3.538934], [6.52155, 7.150048, 5.822433], [1.277938, 5.845346, 19.829544], [7.026201, 8.181915, 17.522224], [3.967509, 4.848163, 19.806628], [2.358715, 4.508737, 17.487834], [0.818923, 8.792666, 19.83015], [6.550396, 11.114775, 17.55366], [3.23168, 7.740641, 19.688643], [1.994594, 7.472926, 17.565008], [6.228927, 6.570517, 19.750376], [4.64946, 6.417478, 17.484854], [3.130258, 10.63203, 19.743894], [0.029939, 2.742238, 17.510148], [5.861323, 9.460551, 19.740698], [4.260463, 9.229734, 17.515651], [1.324657, 5.899053, 15.169412], [6.946881, 8.223823, 12.882081], [4.036875, 4.809277, 15.169564], [2.336738, 4.578455, 12.848297], [8.216688, 11.328706, 15.180471], [6.528957, 11.112884, 12.875], [3.610336, 7.718232, 15.182397], [1.918324, 7.487948, 12.876984], [6.335792, 6.62607, 15.177539], [4.6481, 6.388709, 12.859976], [1.721012, 2.988595, 15.159665], [0.029527, 2.761099, 12.877094], [5.913167, 9.538723, 15.191134], [4.22585, 9.299803, 12.866377], [1.257774, 5.947787, 10.513909], [6.931191, 8.312579, 8.255285], [4.037306, 4.838597, 10.498708], [2.316002, 4.592594, 8.320802], [8.179833, 11.373463, 10.523981], [5.052284, 3.430702, 8.202719], [3.590546, 7.721068, 10.543354], [1.930818, 7.544429, 8.273831], [6.317354, 6.679535, 10.544584], [4.660466, 6.409928, 8.211274], [1.667747, 2.978508, 10.495086], [7.240287, 5.363579, 8.2609], [5.853824, 9.566247, 10.526995], [4.1311, 9.272526, 8.212515]]}, "relaxed_by_dft_angstrom": {"symbols": ["Ti", "Ti", "Ti", "Ti", "Ti", "Ti", "Ti", "Ti", "Ti", "Ti", "Ti", "Ti", "Ti", "Ti", "Ti", "Ti", "Ti", "Ti", "Ti", "Ti", "Ti", "Ti", "Ti", "Ti", "Ti", "Ti", "Ti", "Ti", "Ti", "Ti", "Ti", "Ti", "Ti", "Ti", "Ti", "Ti", "Ti", "Ti", "Ti", "Ti", "Ti", "Ti", "Ti", "Ti", "Ti", "Ti", "Ti", "Ti", "Ru", "Ti", "Ti", "Ti", "Ti", "Ti", "Ti", "Ti", "Ti", "Ti", "Ti", "Ti", "Ti", "Ti", "Ti", "Ti", "Ti", "Ti", "Ti", "Ti", "Ti", "Ti", "Ti", "Ti", "Ti", "Ti", "Ti", "Ti", "Ti", "Ti", "Ti", "Ti", "Ti", "Ti", "Ti", "Ti"], "cell": [[7.33775, 2.541871, 0.0], [1.46755, 7.625613, 0.0], [-0.807153, 4.109358, 27.962689]], "positions": [[-0.077162, 4.617318, 22.173931], [5.712297, 6.338789, 24.43926], [1.349738, 7.149214, 22.242567], [-0.057091, 6.254283, 24.515221], [2.766411, 9.613282, 22.175517], [1.311933, 8.843895, 24.503196], [2.770185, 4.507401, 22.28102], [2.781729, 11.327428, 24.491779], [4.233434, 7.123563, 21.819866], [2.852547, 6.309737, 24.419565], [5.844042, 9.701516, 22.31845], [4.241399, 8.788082, 24.386801], [7.114693, 12.300583, 22.217529], [5.74992, 11.372739, 24.532601], [-0.129091, 4.564434, 26.82623], [8.016168, 9.793078, 1.163899], [1.355854, 7.142625, 26.831305], [0.693262, 2.158657, 1.161348], [2.826833, 9.660311, 26.828643], [2.151172, 4.717468, 1.185459], [4.257486, 12.230968, 26.829348], [3.621668, 7.253192, 1.17131], [4.282648, 7.128354, 26.77178], [3.630063, 2.172884, 1.146073], [5.741466, 9.652843, 26.811492], [5.097871, 4.711752, 1.144324], [7.223511, 12.228443, 26.825263], [6.556366, 7.246086, 1.153439], [2.144311, 8.074882, 3.506949], [7.98242, 9.787456, 5.833427], [2.16569, 2.976793, 3.53016], [0.748194, 2.099409, 5.799386], [3.651281, 5.571784, 3.523555], [2.158317, 4.708531, 5.714235], [5.10153, 8.083831, 3.511938], [3.614198, 7.299205, 5.806975], [5.099149, 3.036813, 3.481441], [5.181742, 9.783505, 5.752634], [6.594156, 5.549477, 3.501294], [5.12166, 4.756678, 5.784458], [7.991856, 8.111327, 3.533464], [6.51615, 7.163915, 5.805959], [1.229991, 5.847055, 19.84181], [6.987905, 8.226958, 17.515828], [3.940776, 4.83079, 19.869027], [2.335857, 4.559002, 17.498185], [0.812098, 8.812798, 19.893606], [6.521466, 11.160111, 17.580023], [3.233441, 7.791576, 19.605461], [1.910451, 7.522591, 17.531789], [6.215454, 6.603434, 19.745309], [4.575097, 6.436698, 17.50275], [3.070885, 10.707193, 19.764134], [0.004469, 2.750262, 17.531364], [5.841968, 9.480685, 19.743507], [4.240232, 9.279189, 17.467296], [1.293021, 5.914015, 15.175267], [6.928216, 8.229117, 12.885255], [4.002151, 4.826233, 15.187877], [2.323014, 4.589996, 12.84886], [8.182837, 11.361577, 15.188167], [6.509512, 11.129202, 12.876502], [3.576912, 7.733239, 15.198288], [1.898494, 7.502754, 12.876534], [6.286827, 6.649144, 15.201548], [4.625864, 6.400772, 12.863741], [1.681065, 3.020531, 15.165398], [0.005099, 2.78278, 12.885265], [5.896182, 9.564981, 15.189824], [4.203799, 9.311349, 12.859178], [1.255229, 5.949606, 10.517428], [6.934518, 8.3023, 8.250618], [4.026899, 4.838389, 10.502591], [2.313728, 4.591935, 8.31874], [8.171012, 11.374305, 10.526636], [5.048704, 3.430605, 8.209786], [3.58382, 7.721469, 10.548024], [1.929058, 7.541562, 8.267329], [6.307805, 6.678893, 10.544356], [4.662427, 6.400091, 8.214221], [1.665365, 2.985735, 10.497149], [7.250296, 5.350787, 8.270672], [5.853633, 9.567318, 10.527277], [4.137266, 9.275044, 8.215253]]}}, {"cell": "Σ7(0001) twist boundary with one Ru", "site": "in place of one Ti, 0.2 Å from site 2, with like sites only 2.93 Å apart, 12 neighbours at 2.44–3.22 Å and the next at 3.79", "energy_from_the_grain_eV": -0.321, "k_mesh": [5, 5, 1], "energy_eV": -213751.4511952957, "stress_GPa": [[0.8338, -0.2582, 0.231], [-0.2582, 0.8781, -0.1037], [0.231, -0.1037, 0.5799]], "total_site_moment_bohr_magnetons": 0.0, "start_made_by": "relaxation in the learned potential PET-MAD", "start_angstrom": {"symbols": ["Ti", "Ti", "Ti", "Ti", "Ti", "Ti", "Ti", "Ti", "Ti", "Ti", "Ti", "Ti", "Ti", "Ti", "Ti", "Ti", "Ti", "Ti", "Ti", "Ti", "Ti", "Ti", "Ti", "Ti", "Ti", "Ti", "Ti", "Ti", "Ti", "Ti", "Ti", "Ti", "Ti", "Ti", "Ti", "Ti", "Ti", "Ti", "Ti", "Ti", "Ti", "Ti", "Ti", "Ti", "Ti", "Ti", "Ti", "Ti", "Ti", "Ti", "Ti", "Ti", "Ti", "Ti", "Ti", "Ti", "Ti", "Ti", "Ti", "Ti", "Ti", "Ti", "Ti", "Ti", "Ti", "Ti", "Ti", "Ti", "Ti", "Ti", "Ti", "Ti", "Ti", "Ti", "Ti", "Ru", "Ti", "Ti", "Ti", "Ti", "Ti", "Ti", "Ti", "Ti"], "cell": [[7.33775, 2.541871, 0.0], [1.46755, 7.625613, 0.0], [-0.807153, 4.109358, 27.962689]], "positions": [[0.002228, 4.471799, 22.182921], [5.811272, 6.18548, 24.504018], [1.45783, 7.104947, 22.219282], [-0.029662, 6.14019, 24.470603], [2.835453, 9.516133, 22.194446], [1.366817, 8.713416, 24.518005], [2.801445, 4.474424, 22.256014], [2.863244, 11.214864, 24.524635], [4.365837, 6.946177, 22.180868], [2.861536, 6.164506, 24.502892], [5.804197, 9.54806, 22.297565], [4.296143, 8.678599, 24.481253], [7.20749, 12.161238, 22.227246], [5.794166, 11.271074, 24.491084], [-0.065937, 4.444356, 26.838327], [8.050513, 9.634433, 1.179472], [1.389479, 6.992187, 26.852461], [0.724381, 2.012792, 1.186096], [2.860506, 9.519314, 26.856637], [2.21807, 4.564526, 1.213533], [4.330296, 12.071239, 26.860026], [3.669358, 7.090433, 1.194952], [4.326921, 6.987213, 26.842827], [3.667936, 2.011349, 1.186107], [5.793877, 9.519745, 26.824249], [5.146389, 4.561849, 1.215176], [7.266923, 12.074683, 26.85662], [6.606871, 7.073513, 1.184109], [2.193918, 7.890187, 3.486617], [8.045816, 9.5934, 5.740776], [2.195707, 2.792994, 3.534246], [0.833433, 1.914181, 5.820502], [3.725571, 5.390186, 3.593811], [2.117645, 4.517967, 5.703802], [5.132043, 7.947183, 3.537066], [3.652657, 7.119549, 5.801277], [5.122074, 2.880961, 3.54769], [5.265977, 9.622619, 5.840301], [6.60563, 5.35001, 3.550813], [5.179088, 4.511073, 6.09909], [8.036387, 7.922999, 3.525603], [6.519914, 7.011384, 5.800467], [1.176406, 5.980887, 19.760173], [6.858532, 8.353409, 17.498287], [3.950663, 5.020664, 19.804554], [2.2524, 4.741258, 17.475927], [0.865802, 8.943866, 19.7837], [6.443739, 11.329556, 17.51077], [3.437554, 7.907748, 19.770119], [1.789739, 7.629537, 17.470213], [6.153827, 6.74545, 19.722465], [4.518387, 6.583302, 17.460238], [3.05251, 10.848196, 19.787437], [-0.069594, 2.924547, 17.480883], [5.798278, 9.710226, 19.684802], [4.086407, 9.469957, 17.499826], [1.190039, 6.09499, 15.120447], [6.83954, 8.449436, 12.816742], [3.906068, 5.009, 15.145597], [2.215017, 4.788921, 12.820025], [8.09674, 11.547677, 15.134162], [6.425528, 11.297728, 12.815758], [3.482387, 7.929557, 15.138723], [1.827764, 7.69193, 12.816444], [6.224816, 6.8311, 15.132836], [4.542027, 6.589652, 12.8596], [1.610344, 3.192863, 15.12893], [-0.074212, 2.956921, 12.840802], [5.798696, 9.72786, 15.143339], [4.155109, 9.488432, 12.819194], [1.210499, 6.090779, 10.446429], [6.957857, 8.284672, 8.152818], [3.985555, 5.037764, 10.552723], [2.53059, 4.519458, 8.291167], [8.088424, 11.597933, 10.486061], [5.085081, 3.360037, 8.268508], [3.509008, 7.901472, 10.519159], [1.837158, 7.617807, 8.194534], [6.234086, 6.90506, 10.53904], [4.691041, 6.455166, 8.258737], [1.593669, 3.17272, 10.498782], [7.297295, 5.465982, 8.24864], [5.807451, 9.85495, 10.316579], [4.031216, 9.282907, 8.216315]]}, "relaxed_by_dft_angstrom": {"symbols": ["Ti", "Ti", "Ti", "Ti", "Ti", "Ti", "Ti", "Ti", "Ti", "Ti", "Ti", "Ti", "Ti", "Ti", "Ti", "Ti", "Ti", "Ti", "Ti", "Ti", "Ti", "Ti", "Ti", "Ti", "Ti", "Ti", "Ti", "Ti", "Ti", "Ti", "Ti", "Ti", "Ti", "Ti", "Ti", "Ti", "Ti", "Ti", "Ti", "Ti", "Ti", "Ti", "Ti", "Ti", "Ti", "Ti", "Ti", "Ti", "Ti", "Ti", "Ti", "Ti", "Ti", "Ti", "Ti", "Ti", "Ti", "Ti", "Ti", "Ti", "Ti", "Ti", "Ti", "Ti", "Ti", "Ti", "Ti", "Ti", "Ti", "Ti", "Ti", "Ti", "Ti", "Ti", "Ti", "Ru", "Ti", "Ti", "Ti", "Ti", "Ti", "Ti", "Ti", "Ti"], "cell": [[7.33775, 2.541871, 0.0], [1.46755, 7.625613, 0.0], [-0.807153, 4.109358, 27.962689]], "positions": [[-0.004534, 4.4685, 22.189702], [5.814333, 6.177764, 24.502742], [1.448731, 7.084453, 22.240402], [-0.033413, 6.138583, 24.4766], [2.833713, 9.505632, 22.198038], [1.374248, 8.710868, 24.518936], [2.798435, 4.471195, 22.244928], [2.868636, 11.213207, 24.525173], [4.36149, 6.940339, 22.19332], [2.871318, 6.161909, 24.502986], [5.798253, 9.541944, 22.296669], [4.302826, 8.676568, 24.482823], [7.210304, 12.144602, 22.219356], [5.797808, 11.266961, 24.489602], [-0.053379, 4.450961, 26.849167], [8.079147, 9.659809, 1.186547], [1.405225, 7.002003, 26.864305], [0.753742, 2.039837, 1.192266], [2.876321, 9.532434, 26.863896], [2.249249, 4.583211, 1.215854], [4.342084, 12.078573, 26.865348], [3.699567, 7.115137, 1.210163], [4.341539, 6.997778, 26.852001], [3.696567, 2.028139, 1.196061], [5.805391, 9.52828, 26.831671], [5.170509, 4.577488, 1.211111], [7.276349, 12.082516, 26.860804], [6.624694, 7.091578, 1.191383], [2.24402, 7.933451, 3.503358], [8.078922, 9.631982, 5.745578], [2.250283, 2.845518, 3.546889], [0.900955, 1.965134, 5.831152], [3.771346, 5.45092, 3.602805], [2.231438, 4.572936, 5.739766], [5.181664, 8.005692, 3.565733], [3.719834, 7.201309, 5.843078], [5.148383, 2.924784, 3.556909], [5.324395, 9.676778, 5.92546], [6.653179, 5.385762, 3.547476], [5.228703, 4.597517, 6.0394], [8.091518, 7.94821, 3.522613], [6.626279, 7.061985, 5.791064], [1.185403, 5.989602, 19.772151], [6.862394, 8.346033, 17.498816], [3.961355, 5.011506, 19.803148], [2.253393, 4.730762, 17.479112], [0.857183, 8.943897, 19.763614], [6.44585, 11.307392, 17.500757], [3.444943, 7.908512, 19.768332], [1.798475, 7.623658, 17.471566], [6.165036, 6.741556, 19.731557], [4.52553, 6.570008, 17.459331], [3.055702, 10.847137, 19.783485], [-0.061331, 2.911177, 17.481335], [5.80192, 9.705226, 19.688196], [4.095687, 9.464331, 17.496922], [1.187805, 6.07393, 15.127828], [6.823627, 8.398886, 12.808856], [3.905159, 4.971944, 15.147786], [2.204447, 4.751202, 12.831923], [8.0861, 11.520633, 15.12568], [6.417993, 11.261085, 12.777069], [3.47408, 7.906747, 15.135309], [1.803514, 7.669996, 12.803353], [6.221883, 6.80611, 15.13046], [4.517842, 6.549495, 12.862892], [1.59935, 3.16086, 15.125038], [-0.109888, 2.916675, 12.815729], [5.792527, 9.701988, 15.132717], [4.144873, 9.461002, 12.802648], [1.178553, 6.051382, 10.478623], [6.899393, 8.309354, 8.138242], [3.928152, 4.99104, 10.567914], [2.310203, 4.57309, 8.303826], [8.042099, 11.53182, 10.434282], [4.921766, 3.365693, 8.128111], [3.45702, 7.84427, 10.511291], [1.836856, 7.55837, 8.177753], [6.17549, 6.861516, 10.522749], [4.629913, 6.415359, 8.262667], [1.527138, 3.155065, 10.522688], [7.213384, 5.449014, 8.191417], [5.788143, 9.800064, 10.329426], [3.933848, 9.314976, 8.227235]]}}, {"cell": "Σ7(0001) twist boundary with one Ru", "site": "in place of one Ti, 0.3 Å from site 3, with like sites only 2.95 Å apart, 12 neighbours at 2.48–3.37 Å and the next at 3.58", "energy_from_the_grain_eV": -0.316, "k_mesh": [5, 5, 1], "energy_eV": -213751.4492436632, "stress_GPa": [[0.5146, -0.1917, 0.2063], [-0.1917, 1.2159, -0.1326], [0.2063, -0.1326, 0.4705]], "total_site_moment_bohr_magnetons": 0.0, "start_made_by": "relaxation in the learned potential PET-MAD", "start_angstrom": {"symbols": ["Ti", "Ti", "Ti", "Ti", "Ti", "Ti", "Ti", "Ti", "Ti", "Ti", "Ti", "Ti", "Ti", "Ti", "Ti", "Ti", "Ti", "Ti", "Ti", "Ti", "Ti", "Ti", "Ti", "Ti", "Ti", "Ti", "Ti", "Ti", "Ti", "Ti", "Ti", "Ru", "Ti", "Ti", "Ti", "Ti", "Ti", "Ti", "Ti", "Ti", "Ti", "Ti", "Ti", "Ti", "Ti", "Ti", "Ti", "Ti", "Ti", "Ti", "Ti", "Ti", "Ti", "Ti", "Ti", "Ti", "Ti", "Ti", "Ti", "Ti", "Ti", "Ti", "Ti", "Ti", "Ti", "Ti", "Ti", "Ti", "Ti", "Ti", "Ti", "Ti", "Ti", "Ti", "Ti", "Ti", "Ti", "Ti", "Ti", "Ti", "Ti", "Ti", "Ti", "Ti"], "cell": [[7.33775, 2.541871, 0.0], [1.46755, 7.625613, 0.0], [-0.807153, 4.109358, 27.962689]], "positions": [[0.016811, 4.497246, 22.198352], [5.847904, 6.208329, 24.518647], [1.470063, 7.111519, 22.214963], [-0.003887, 6.175496, 24.481163], [2.85773, 9.512434, 22.210244], [1.39575, 8.737748, 24.521753], [2.797662, 4.499565, 22.234227], [2.89847, 11.239992, 24.523102], [4.387624, 6.960982, 22.219462], [2.884162, 6.190806, 24.508447], [5.824486, 9.579784, 22.301388], [4.331565, 8.70673, 24.484063], [7.24556, 12.183805, 22.20843], [5.822431, 11.318621, 24.483078], [-0.027437, 4.499991, 26.83704], [8.106555, 9.698811, 1.183887], [1.435086, 7.041097, 26.876179], [0.797554, 2.082762, 1.215918], [2.892479, 9.55945, 26.86034], [2.283049, 4.596193, 1.25697], [4.370487, 12.116236, 26.856513], [3.715625, 7.151149, 1.188975], [4.369518, 7.021315, 26.844818], [3.698193, 2.089511, 1.201163], [5.839296, 9.574826, 26.814082], [5.212798, 4.647405, 1.172354], [7.321994, 12.116579, 26.86401], [6.663832, 7.15366, 1.166263], [2.226854, 8.003503, 3.463793], [8.115447, 9.880465, 5.734017], [2.18998, 2.786342, 3.746681], [0.959311, 2.392583, 5.880579], [3.802072, 5.53023, 3.546371], [2.400513, 4.893846, 5.736553], [5.251571, 8.01717, 3.503679], [3.672978, 7.651646, 5.755977], [5.116557, 2.983645, 3.487368], [5.410717, 9.828497, 5.863], [6.7063, 5.40464, 3.513019], [5.298303, 4.766546, 5.816237], [8.119552, 8.042981, 3.537827], [6.777879, 7.175782, 5.751354], [1.172649, 5.89478, 19.781604], [6.838886, 8.238063, 17.510382], [3.959459, 4.920646, 19.791601], [2.237532, 4.634529, 17.478885], [0.839808, 8.845083, 19.76643], [6.42097, 11.213411, 17.51279], [3.415579, 7.80841, 19.791251], [1.770728, 7.517786, 17.473178], [6.147414, 6.639121, 19.764496], [4.500571, 6.479441, 17.474403], [3.041263, 10.770473, 19.783073], [-0.093951, 2.821171, 17.488404], [5.78143, 9.599346, 19.690748], [4.054285, 9.358587, 17.513766], [1.151914, 5.964239, 15.134496], [6.787095, 8.278354, 12.846917], [3.874782, 4.890381, 15.135594], [2.187262, 4.649907, 12.815862], [8.072104, 11.422816, 15.136719], [6.378028, 11.179394, 12.853935], [3.450299, 7.793687, 15.147306], [1.767231, 7.552915, 12.837807], [6.176987, 6.698892, 15.141806], [4.506095, 6.458562, 12.827073], [1.571614, 3.078805, 15.136994], [-0.120102, 2.83581, 12.830865], [5.764529, 9.60608, 15.170274], [4.066931, 9.368034, 12.855332], [1.095859, 6.022471, 10.477055], [6.766626, 8.376583, 8.197537], [3.865279, 4.917483, 10.469495], [2.108581, 4.634517, 8.276556], [8.060913, 11.436161, 10.491294], [4.882722, 3.549367, 8.28696], [3.460291, 7.773359, 10.50627], [1.82934, 7.578896, 8.256011], [6.184278, 6.711164, 10.464989], [4.539031, 6.449983, 8.142209], [1.529055, 3.04409, 10.474914], [7.15308, 5.323659, 8.080819], [5.716857, 9.606693, 10.533405], [4.04619, 9.371599, 8.223155]]}, "relaxed_by_dft_angstrom": {"symbols": ["Ti", "Ti", "Ti", "Ti", "Ti", "Ti", "Ti", "Ti", "Ti", "Ti", "Ti", "Ti", "Ti", "Ti", "Ti", "Ti", "Ti", "Ti", "Ti", "Ti", "Ti", "Ti", "Ti", "Ti", "Ti", "Ti", "Ti", "Ti", "Ti", "Ti", "Ti", "Ru", "Ti", "Ti", "Ti", "Ti", "Ti", "Ti", "Ti", "Ti", "Ti", "Ti", "Ti", "Ti", "Ti", "Ti", "Ti", "Ti", "Ti", "Ti", "Ti", "Ti", "Ti", "Ti", "Ti", "Ti", "Ti", "Ti", "Ti", "Ti", "Ti", "Ti", "Ti", "Ti", "Ti", "Ti", "Ti", "Ti", "Ti", "Ti", "Ti", "Ti", "Ti", "Ti", "Ti", "Ti", "Ti", "Ti", "Ti", "Ti", "Ti", "Ti", "Ti", "Ti"], "cell": [[7.33775, 2.541871, 0.0], [1.46755, 7.625613, 0.0], [-0.807153, 4.109358, 27.962689]], "positions": [[0.022987, 4.505558, 22.199832], [5.855936, 6.208267, 24.515521], [1.475344, 7.114244, 22.220526], [-0.001573, 6.180465, 24.483672], [2.867098, 9.521861, 22.213288], [1.403964, 8.739391, 24.519169], [2.807208, 4.509114, 22.234745], [2.906634, 11.247686, 24.523082], [4.392042, 6.971155, 22.224039], [2.889623, 6.193919, 24.505963], [5.830079, 9.584446, 22.299144], [4.340385, 8.710422, 24.484135], [7.254266, 12.185738, 22.201956], [5.830769, 11.31962, 24.481102], [-0.02167, 4.504898, 26.839739], [8.109581, 9.700624, 1.180339], [1.440377, 7.04448, 26.872646], [0.798286, 2.077345, 1.226896], [2.895715, 9.568442, 26.862668], [2.290809, 4.597884, 1.255616], [4.37769, 12.118058, 26.868166], [3.716846, 7.151505, 1.202011], [4.371134, 7.027361, 26.843379], [3.704169, 2.08019, 1.207585], [5.84842, 9.577919, 26.819077], [5.215929, 4.643121, 1.17589], [7.323904, 12.117127, 26.860672], [6.665924, 7.140651, 1.180076], [2.244794, 7.971169, 3.458122], [8.085127, 9.803557, 5.752152], [2.227887, 2.812667, 3.679048], [0.981015, 2.327817, 5.899552], [3.816023, 5.499514, 3.576817], [2.342712, 4.804763, 5.763057], [5.244077, 7.997256, 3.529933], [3.697604, 7.541648, 5.810043], [5.155468, 2.961563, 3.477429], [5.416773, 9.771388, 5.865592], [6.712901, 5.377863, 3.513415], [5.286243, 4.729128, 5.855919], [8.138421, 8.023825, 3.526077], [6.747528, 7.150722, 5.755957], [1.163777, 5.90122, 19.783788], [6.835377, 8.243049, 17.507041], [3.951213, 4.921156, 19.790154], [2.23423, 4.64104, 17.478967], [0.828244, 8.851909, 19.757573], [6.417341, 11.215249, 17.509345], [3.411158, 7.811094, 19.794376], [1.76873, 7.523965, 17.472585], [6.139903, 6.643996, 19.767613], [4.499421, 6.48227, 17.473462], [3.030723, 10.775276, 19.778491], [-0.0961, 2.828105, 17.489926], [5.773733, 9.603944, 19.692336], [4.053712, 9.363616, 17.513084], [1.145894, 5.975429, 15.134576], [6.781465, 8.291331, 12.836857], [3.872282, 4.896331, 15.130045], [2.173357, 4.662787, 12.822278], [8.068391, 11.431005, 15.128502], [6.383528, 11.181261, 12.843778], [3.450048, 7.80076, 15.146094], [1.776532, 7.568674, 12.832172], [6.176572, 6.706142, 15.137084], [4.508629, 6.480684, 12.827293], [1.565188, 3.08407, 15.134345], [-0.121761, 2.848544, 12.820893], [5.758426, 9.613396, 15.16632], [4.064378, 9.387774, 12.849526], [1.086941, 6.05878, 10.480746], [6.754035, 8.375243, 8.172339], [3.862376, 4.937431, 10.503308], [2.13718, 4.693324, 8.319259], [8.078292, 11.462661, 10.471316], [4.871496, 3.555243, 8.296715], [3.459896, 7.790202, 10.492967], [1.79502, 7.611334, 8.22659], [6.196844, 6.715557, 10.455567], [4.545359, 6.449537, 8.178079], [1.530007, 3.061126, 10.465326], [7.152711, 5.383412, 8.029094], [5.69177, 9.611715, 10.514802], [3.978123, 9.390652, 8.166284]]}}], "run_times": ["r²SCAN lattice constants in the DFT code (2 atoms): 86 s on 16 vCPUs (Intel Xeon).", "r²SCAN equation of state in the DFT code (2 atoms): 23 s on 16 vCPUs (Intel Xeon).", "vibrations with the learned potential PET-MAD (96 atoms): 45 s on 16 vCPUs (AMD EPYC).", "search for sites, and vibrations, with the learned potential PET-MAD, 4 runs (84 to 112 atoms): 104 to 362 s each on 16 vCPUs (AMD EPYC, Intel Xeon).", "r²SCAN relaxation, 15 runs (84 to 113 atoms): 31 to 2,416 s each on 16 vCPUs (AMD EPYC, Intel Xeon).", "search for the boundary's structure with the learned potential PET-MAD, 3 runs (84 to 112 atoms): 113 to 236 s each on 16 vCPUs (AMD EPYC, Intel Xeon)."]}